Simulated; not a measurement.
{"material": "As in Co at 900 K", "family": "solutes at the grain boundaries of liners, plugs and other chip metals", "design": {"metal": "Co", "solute": "As", "kelvin": 900}, "subject": "A solute's segregation to high-angle grain boundaries of a metal", "method": "The DFT code: r²SCAN with PAW at 420 eV and Gaussian smearing of 0.2 eV, extrapolated to none, with spin where the host is Co, and a starting spin on solutes that may keep one. One solute lies in a crystal of 96 to 128 atoms, or at one of three high-angle boundaries in a periodic bicrystal of 80 to 112. The learned potential PET-OMat (or PET-MAD, for Ti, and for O and F in Co, Mo and W) picks up to four sites at each, and DFT relaxes them. The boundaries' widths, the harmonic vibrations and the thermal expansion come from such a potential. White and Coghlan's isotherm combines the sites. Each energy is corrected, from DFT's stress, for the strain that the cell would release if the grain could swell or the boundary widen. The boundary's stiffness is the potential's.", "check_against_measurements": {"summary": "No usable free energy of one solute was found measured in any of these metals, so the checks are on others. On fourteen pairs in Cu, Ni, Al, Pt and Nb, the change between two solutes was 0.28 eV off, against 0.46 for predicting no change, and on ten in Fe it was 0.55 against 0.35, mostly since P and S were 1.1 and 0.7 eV too strong, with nearly every large change in the right direction. The measured values were about 0.6 of ours, so the error grows with the strength. Four pairs in hcp metals were checked, which is too few for a verdict. Ca and Y in Mg (−0.37 and −0.25 eV) were near the −0.32 and −0.27 that we derived from single boundaries' profiles (Mouhib 2024, whose own value from the peak is about −0.16, and Robson 2016). Co and Cr in Zr were too strong by 1.2 and 0.5 eV, against tracer diffusion's −0.07 and 0 (Corvalán Moya 2007), and the cause is unchecked. In an as-grown Ru film, which needn't be at equilibrium, one impurity that segregates in our calculation wasn't enriched at the boundaries (Wang and co-workers). Nothing checks the deepest site or the added volume, and the clean boundaries' energies, which the reports print, failed a check against hot metals, by threefold in W and Mo.", "properties": {"free energy of segregation to the boundaries": {"bar": "unchecked", "least_change_taken_as_resolved": "0.7 eV"}}, "failed": {"a clean boundary's energy": "an error in a change of 0.60 in the logarithm, against a bar of 0.30 and 0.50 for predicting no change"}}, "limits": "Three ordered boundaries stand for a polycrystal's. The sites fill independently, so solutes neither attract nor repel one another, beyond their own images 5 to 10 Å away. Whether the solute would dissolve or precipitate isn't tested. A site is set aside if the boundary rebuilds around it and stays so without the solute. In the small cell one grain can slide about 1 Å towards a solute. Such sites are kept, and their number is rough. A solute with no preference comes out near −0.05 eV, since the sites that are counted can make several monolayers. The boundaries in Ti, hcp Co and Au include twins or other boundaries of low energy, since some that are more general rebuild in the potential. r²SCAN in the DFT code gives hcp Co a fault of −75 mJ/m², against a measured 27 (Korner 1983), and magnetises Pd, which is held nonmagnetic here. The causes are unchecked. A solute with spin starts from one state in each cell, and no lower one is sought. In test cells of non-magnetic metals, of which only Cu's had a grain boundary, other starts lowered none by more than 0.13 eV, except Co in Au (0.7 eV). At the twist boundaries of Ti and hcp Co, the k-mesh lacks some of the cell's symmetry along its long axis, which the DFT code may warn of. The effect wasn't measured.", "values": [{"property": "volume that one dissolved atom adds", "value": 2.991, "unit": "Å³"}, {"property": "free energy of segregation to the boundaries", "value": -0.682, "unit": "eV"}, {"property": "segregation energy at the deepest site that was calculated", "value": -0.836, "unit": "eV"}], "free_energy_of_segregation_eV_by_kelvin": {"400": -0.743, "500": -0.73, "600": -0.717, "700": -0.705, "800": -0.693, "900": -0.682}, "report": "Co is fcc here, with a = 3.514 Å and a bulk modulus of 210 GPa, and is ferromagnetic, with 1.95 µB an atom.\nIn the grain, As (in place of one Co, 12 neighbours at 2.52 Å and the next at 3.53) changes the volume by +2.99 Å³, or +28% of one Co atom's. The learned potential PET-OMat relaxed that cell, and r²SCAN relaxed it further.\nThe energy to move one As from the grain to each site, without vibrations, so that a negative one attracts it. The learned potential PET-OMat picked and first relaxed these sites, and r²SCAN in the DFT code relaxed them further wherever its forces asked for that. A site's number names a place in that clean boundary, and is the same for every solute in this metal. Its count can take in other sites that are nearly alike.\n  Σ5(210) tilt, clean 1.48 J/m² at 0 K:\n    -0.78 eV, counted as 14.5 sites/nm² (in place of one Co, 0.0 Å from site 1, with like sites only 2.18 Å apart, 10 neighbours at 2.23–2.72 Å and the next at 3.33)\n    -0.50 eV, counted as 7.2 sites/nm² (interstitial, 11 neighbours at 2.23–2.90 Å and the next at 3.47)\n    -0.48 eV, counted as 7.2 sites/nm² (in place of one Co, 0.0 Å from site 3, 12 neighbours at 2.60–2.64 Å and the next at 3.51)\n    -0.41 eV, counted as 14.5 sites/nm² (in place of one Co, 0.0 Å from site 2, 11 neighbours at 2.41–2.61 Å and the next at 3.36)\n  Σ5(310) tilt, clean 1.42 J/m² at 0 K:\n    -0.84 eV, counted as 10.2 sites/nm² (in place of one Co, 0.0 Å from site 3, with like sites only 2.21 Å apart, 10 neighbours at 2.26–2.70 Å and the next at 3.35)\n    -0.77 eV, counted as 5.1 sites/nm² (in place of one Co, 0.0 Å from site 1, 10 neighbours at 2.39–2.57 Å and the next at 3.39)\n    -0.41 eV, counted as 10.2 sites/nm² (in place of one Co, 0.1 Å from site 5, 10 neighbours at 2.37–2.53 Å and the next at 2.97)\n  Σ5(100) twist, clean 1.22 J/m² at 0 K:\n    -0.65 eV, counted as 22.7 sites/nm² (in place of one Co, 0.1 Å from site 3, 10 neighbours at 2.36–2.65 Å and the next at 3.36)\n    -0.37 eV, counted as 3.2 sites/nm² (in place of one Co, 0.0 Å from site 5, 12 neighbours at 2.57–2.60 Å and the next at 3.48)\n    +0.18 eV, counted as 6.5 sites/nm² (interstitial, 9 neighbours at 2.26–2.53 Å and the next at 3.10)\nTo the three boundaries together, at 900 K and a quarter of a monolayer, the free energy of segregation is -0.68 eV. It would be -0.75 without the vibrations and thermal expansion, which are the learned potential's, on the structures that it relaxed.\nThe isotherm gives every solute a lone atom's energy, even on neighbouring sites. If only every second one could fill where like sites are marked as close, and no site but those listed, the free energy would be -0.62 eV.", "cells": [{"cell": "clean grain", "dft_version": "0.2.0", "k_mesh": [6, 6, 6], "energy_eV": -554207.6411889852, "stress_GPa": [[0.1289, 0.0, -0.0], [0.0, 0.1289, 0.0], [-0.0, 0.0, 0.1289]], "total_site_moment_bohr_magnetons": 210.28, "start_made_by": "the ideal lattice", "start_angstrom": {"symbols": ["Co", "Co", "Co", "Co", "Co", "Co", "Co", "Co", "Co", "Co", "Co", "Co", "Co", "Co", "Co", "Co", "Co", "Co", "Co", "Co", "Co", "Co", "Co", "Co", "Co", "Co", "Co", "Co", "Co", "Co", "Co", "Co", "Co", "Co", "Co", "Co", "Co", "Co", "Co", "Co", "Co", "Co", "Co", "Co", "Co", "Co", "Co", "Co", "Co", "Co", "Co", "Co", "Co", "Co", "Co", "Co", "Co", "Co", "Co", "Co", "Co", "Co", "Co", "Co", "Co", "Co", "Co", "Co", "Co", "Co", "Co", "Co", "Co", "Co", "Co", "Co", "Co", "Co", "Co", "Co", "Co", "Co", "Co", "Co", "Co", "Co", "Co", "Co", "Co", "Co", "Co", "Co", "Co", "Co", "Co", "Co", "Co", "Co", "Co", "Co", "Co", "Co", "Co", "Co", "Co", "Co", "Co", "Co"], "cell": [[10.5414, 0.0, 0.0], [0.0, 10.5414, 0.0], [0.0, 0.0, 10.5414]], "positions": [[0.0, 0.0, 0.0], [0.0, 1.7569, 1.7569], [1.7569, 0.0, 1.7569], [1.7569, 1.7569, 0.0], [0.0, 0.0, 3.5138], [0.0, 1.7569, 5.2707], [1.7569, 0.0, 5.2707], [1.7569, 1.7569, 3.5138], [0.0, 0.0, 7.0276], [0.0, 1.7569, 8.7845], [1.7569, 0.0, 8.7845], [1.7569, 1.7569, 7.0276], [0.0, 3.5138, 0.0], [0.0, 5.2707, 1.7569], [1.7569, 3.5138, 1.7569], [1.7569, 5.2707, 0.0], [0.0, 3.5138, 3.5138], [0.0, 5.2707, 5.2707], [1.7569, 3.5138, 5.2707], [1.7569, 5.2707, 3.5138], [0.0, 3.5138, 7.0276], [0.0, 5.2707, 8.7845], [1.7569, 3.5138, 8.7845], [1.7569, 5.2707, 7.0276], [0.0, 7.0276, 0.0], [0.0, 8.7845, 1.7569], [1.7569, 7.0276, 1.7569], [1.7569, 8.7845, 0.0], [0.0, 7.0276, 3.5138], [0.0, 8.7845, 5.2707], [1.7569, 7.0276, 5.2707], [1.7569, 8.7845, 3.5138], [0.0, 7.0276, 7.0276], [0.0, 8.7845, 8.7845], [1.7569, 7.0276, 8.7845], [1.7569, 8.7845, 7.0276], [3.5138, 0.0, 0.0], [3.5138, 1.7569, 1.7569], [5.2707, 0.0, 1.7569], [5.2707, 1.7569, 0.0], [3.5138, 0.0, 3.5138], [3.5138, 1.7569, 5.2707], [5.2707, 0.0, 5.2707], [5.2707, 1.7569, 3.5138], [3.5138, 0.0, 7.0276], [3.5138, 1.7569, 8.7845], [5.2707, 0.0, 8.7845], [5.2707, 1.7569, 7.0276], [3.5138, 3.5138, 0.0], [3.5138, 5.2707, 1.7569], [5.2707, 3.5138, 1.7569], [5.2707, 5.2707, 0.0], [3.5138, 3.5138, 3.5138], [3.5138, 5.2707, 5.2707], [5.2707, 3.5138, 5.2707], [5.2707, 5.2707, 3.5138], [3.5138, 3.5138, 7.0276], [3.5138, 5.2707, 8.7845], [5.2707, 3.5138, 8.7845], [5.2707, 5.2707, 7.0276], [3.5138, 7.0276, 0.0], [3.5138, 8.7845, 1.7569], [5.2707, 7.0276, 1.7569], [5.2707, 8.7845, 0.0], [3.5138, 7.0276, 3.5138], [3.5138, 8.7845, 5.2707], [5.2707, 7.0276, 5.2707], [5.2707, 8.7845, 3.5138], [3.5138, 7.0276, 7.0276], [3.5138, 8.7845, 8.7845], [5.2707, 7.0276, 8.7845], [5.2707, 8.7845, 7.0276], [7.0276, 0.0, 0.0], [7.0276, 1.7569, 1.7569], [8.7845, 0.0, 1.7569], [8.7845, 1.7569, 0.0], [7.0276, 0.0, 3.5138], [7.0276, 1.7569, 5.2707], [8.7845, 0.0, 5.2707], [8.7845, 1.7569, 3.5138], [7.0276, 0.0, 7.0276], [7.0276, 1.7569, 8.7845], [8.7845, 0.0, 8.7845], [8.7845, 1.7569, 7.0276], [7.0276, 3.5138, 0.0], [7.0276, 5.2707, 1.7569], [8.7845, 3.5138, 1.7569], [8.7845, 5.2707, 0.0], [7.0276, 3.5138, 3.5138], [7.0276, 5.2707, 5.2707], [8.7845, 3.5138, 5.2707], [8.7845, 5.2707, 3.5138], [7.0276, 3.5138, 7.0276], [7.0276, 5.2707, 8.7845], [8.7845, 3.5138, 8.7845], [8.7845, 5.2707, 7.0276], [7.0276, 7.0276, 0.0], [7.0276, 8.7845, 1.7569], [8.7845, 7.0276, 1.7569], [8.7845, 8.7845, 0.0], [7.0276, 7.0276, 3.5138], [7.0276, 8.7845, 5.2707], [8.7845, 7.0276, 5.2707], [8.7845, 8.7845, 3.5138], [7.0276, 7.0276, 7.0276], [7.0276, 8.7845, 8.7845], [8.7845, 7.0276, 8.7845], [8.7845, 8.7845, 7.0276]]}, "relaxed_by_dft_angstrom": {"symbols": ["Co", "Co", "Co", "Co", "Co", "Co", "Co", "Co", "Co", "Co", "Co", "Co", "Co", "Co", "Co", "Co", "Co", "Co", "Co", "Co", "Co", "Co", "Co", "Co", "Co", "Co", "Co", "Co", "Co", "Co", "Co", "Co", "Co", "Co", "Co", "Co", "Co", "Co", "Co", "Co", "Co", "Co", "Co", "Co", "Co", "Co", "Co", "Co", "Co", "Co", "Co", "Co", "Co", "Co", "Co", "Co", "Co", "Co", "Co", "Co", "Co", "Co", "Co", "Co", "Co", "Co", "Co", "Co", "Co", "Co", "Co", "Co", "Co", "Co", "Co", "Co", "Co", "Co", "Co", "Co", "Co", "Co", "Co", "Co", "Co", "Co", "Co", "Co", "Co", "Co", "Co", "Co", "Co", "Co", "Co", "Co", "Co", "Co", "Co", "Co", "Co", "Co", "Co", "Co", "Co", "Co", "Co", "Co"], "cell": [[10.5414, 0.0, 0.0], [0.0, 10.5414, 0.0], [0.0, 0.0, 10.5414]], "positions": [[0.0, 0.0, 0.0], [0.0, 1.7569, 1.7569], [1.7569, 0.0, 1.7569], [1.7569, 1.7569, 0.0], [0.0, 0.0, 3.5138], [0.0, 1.7569, 5.2707], [1.7569, 0.0, 5.2707], [1.7569, 1.7569, 3.5138], [0.0, 0.0, 7.0276], [0.0, 1.7569, 8.7845], [1.7569, 0.0, 8.7845], [1.7569, 1.7569, 7.0276], [0.0, 3.5138, 0.0], [0.0, 5.2707, 1.7569], [1.7569, 3.5138, 1.7569], [1.7569, 5.2707, 0.0], [0.0, 3.5138, 3.5138], [0.0, 5.2707, 5.2707], [1.7569, 3.5138, 5.2707], [1.7569, 5.2707, 3.5138], [0.0, 3.5138, 7.0276], [0.0, 5.2707, 8.7845], [1.7569, 3.5138, 8.7845], [1.7569, 5.2707, 7.0276], [0.0, 7.0276, 0.0], [0.0, 8.7845, 1.7569], [1.7569, 7.0276, 1.7569], [1.7569, 8.7845, 0.0], [0.0, 7.0276, 3.5138], [0.0, 8.7845, 5.2707], [1.7569, 7.0276, 5.2707], [1.7569, 8.7845, 3.5138], [0.0, 7.0276, 7.0276], [0.0, 8.7845, 8.7845], [1.7569, 7.0276, 8.7845], [1.7569, 8.7845, 7.0276], [3.5138, 0.0, 0.0], [3.5138, 1.7569, 1.7569], [5.2707, 0.0, 1.7569], [5.2707, 1.7569, 0.0], [3.5138, 0.0, 3.5138], [3.5138, 1.7569, 5.2707], [5.2707, 0.0, 5.2707], [5.2707, 1.7569, 3.5138], [3.5138, 0.0, 7.0276], [3.5138, 1.7569, 8.7845], [5.2707, 0.0, 8.7845], [5.2707, 1.7569, 7.0276], [3.5138, 3.5138, 0.0], [3.5138, 5.2707, 1.7569], [5.2707, 3.5138, 1.7569], [5.2707, 5.2707, 0.0], [3.5138, 3.5138, 3.5138], [3.5138, 5.2707, 5.2707], [5.2707, 3.5138, 5.2707], [5.2707, 5.2707, 3.5138], [3.5138, 3.5138, 7.0276], [3.5138, 5.2707, 8.7845], [5.2707, 3.5138, 8.7845], [5.2707, 5.2707, 7.0276], [3.5138, 7.0276, 0.0], [3.5138, 8.7845, 1.7569], [5.2707, 7.0276, 1.7569], [5.2707, 8.7845, 0.0], [3.5138, 7.0276, 3.5138], [3.5138, 8.7845, 5.2707], [5.2707, 7.0276, 5.2707], [5.2707, 8.7845, 3.5138], [3.5138, 7.0276, 7.0276], [3.5138, 8.7845, 8.7845], [5.2707, 7.0276, 8.7845], [5.2707, 8.7845, 7.0276], [7.0276, 0.0, 0.0], [7.0276, 1.7569, 1.7569], [8.7845, 0.0, 1.7569], [8.7845, 1.7569, 0.0], [7.0276, 0.0, 3.5138], [7.0276, 1.7569, 5.2707], [8.7845, 0.0, 5.2707], [8.7845, 1.7569, 3.5138], [7.0276, 0.0, 7.0276], [7.0276, 1.7569, 8.7845], [8.7845, 0.0, 8.7845], [8.7845, 1.7569, 7.0276], [7.0276, 3.5138, 0.0], [7.0276, 5.2707, 1.7569], [8.7845, 3.5138, 1.7569], [8.7845, 5.2707, 0.0], [7.0276, 3.5138, 3.5138], [7.0276, 5.2707, 5.2707], [8.7845, 3.5138, 5.2707], [8.7845, 5.2707, 3.5138], [7.0276, 3.5138, 7.0276], [7.0276, 5.2707, 8.7845], [8.7845, 3.5138, 8.7845], [8.7845, 5.2707, 7.0276], [7.0276, 7.0276, 0.0], [7.0276, 8.7845, 1.7569], [8.7845, 7.0276, 1.7569], [8.7845, 8.7845, 0.0], [7.0276, 7.0276, 3.5138], [7.0276, 8.7845, 5.2707], [8.7845, 7.0276, 5.2707], [8.7845, 8.7845, 3.5138], [7.0276, 7.0276, 7.0276], [7.0276, 8.7845, 8.7845], [8.7845, 7.0276, 8.7845], [8.7845, 8.7845, 7.0276]]}}, {"cell": "grain with one As", "site": "in place of one Co, 12 neighbours at 2.52 Å and the next at 3.53", "energy_from_the_grain_eV": 0.0, "dft_version": "0.2.0", "k_mesh": [6, 6, 6], "energy_eV": -553940.088258322, "stress_GPa": [[-0.4071, 0.0, -0.0], [0.0, -0.4071, -0.0], [-0.0, -0.0, -0.4071]], "total_site_moment_bohr_magnetons": 207.71, "start_made_by": "relaxation in the learned potential PET-OMat", "start_angstrom": {"symbols": ["As", "Co", "Co", "Co", "Co", "Co", "Co", "Co", "Co", "Co", "Co", "Co", "Co", "Co", "Co", "Co", "Co", "Co", "Co", "Co", "Co", "Co", "Co", "Co", "Co", "Co", "Co", "Co", "Co", "Co", "Co", "Co", "Co", "Co", "Co", "Co", "Co", "Co", "Co", "Co", "Co", "Co", "Co", "Co", "Co", "Co", "Co", "Co", "Co", "Co", "Co", "Co", "Co", "Co", "Co", "Co", "Co", "Co", "Co", "Co", "Co", "Co", "Co", "Co", "Co", "Co", "Co", "Co", "Co", "Co", "Co", "Co", "Co", "Co", "Co", "Co", "Co", "Co", "Co", "Co", "Co", "Co", "Co", "Co", "Co", "Co", "Co", "Co", "Co", "Co", "Co", "Co", "Co", "Co", "Co", "Co", "Co", "Co", "Co", "Co", "Co", "Co", "Co", "Co", "Co", "Co", "Co", "Co"], "cell": [[10.5414, 0.0, 0.0], [0.0, 10.5414, 0.0], [0.0, 0.0, 10.5414]], "positions": [[0.001141, 0.002503, 0.005775], [0.001141, 1.797014, 1.800286], [1.795652, 0.002503, 1.800286], [1.795652, 1.797014, 0.005775], [0.001141, 0.002503, 3.531338], [0.001141, 1.761104, 5.276475], [1.759742, 0.002503, 5.276475], [1.762532, 1.763894, 3.524209], [0.001141, 0.002503, 7.021612], [0.001141, 1.797014, 8.752664], [1.795652, 0.002503, 8.752664], [1.762532, 1.763894, 7.028741], [0.001141, 3.528066, 0.005775], [0.001141, 5.273203, 1.764376], [1.762532, 3.520937, 1.767166], [1.759742, 5.273203, 0.005775], [0.001141, 3.513169, 3.516441], [0.001141, 5.273203, 5.276475], [1.757979, 3.519641, 5.276475], [1.757979, 5.273203, 3.522913], [0.001141, 3.513169, 7.036509], [0.001141, 5.273203, 8.788574], [1.762532, 3.520937, 8.785784], [1.757979, 5.273203, 7.030037], [0.001141, 7.01834, 0.005775], [0.001141, 8.749392, 1.800286], [1.762532, 7.025469, 1.767166], [1.795652, 8.749392, 0.005775], [0.001141, 7.033237, 3.516441], [0.001141, 8.785302, 5.276475], [1.757979, 7.026765, 5.276475], [1.762532, 8.782512, 3.524209], [0.001141, 7.033237, 7.036509], [0.001141, 8.749392, 8.752664], [1.762532, 7.025469, 8.785784], [1.762532, 8.782512, 7.028741], [3.526705, 0.002503, 0.005775], [3.519575, 1.763894, 1.767166], [5.271841, 0.002503, 1.764376], [5.271841, 1.761104, 0.005775], [3.511807, 0.002503, 3.516441], [3.51828, 1.75934, 5.276475], [5.271841, 0.002503, 5.276475], [5.271841, 1.75934, 3.522913], [3.511807, 0.002503, 7.036509], [3.519575, 1.763894, 8.785784], [5.271841, 0.002503, 8.788574], [5.271841, 1.75934, 7.030037], [3.511807, 3.513169, 0.005775], [3.51828, 5.273203, 1.762612], [5.271841, 3.519641, 1.762612], [5.271841, 5.273203, 0.005775], [3.517687, 3.519049, 3.522321], [3.516018, 5.273203, 5.276475], [5.271841, 3.51738, 5.276475], [5.271841, 5.273203, 3.520652], [3.517687, 3.519049, 7.030629], [3.51828, 5.273203, 8.790338], [5.271841, 3.519641, 8.790338], [5.271841, 5.273203, 7.032299], [3.511807, 7.033237, 0.005775], [3.519575, 8.782512, 1.767166], [5.271841, 7.026765, 1.762612], [5.271841, 8.785302, 0.005775], [3.517687, 7.027357, 3.522321], [3.51828, 8.787066, 5.276475], [5.271841, 7.029027, 5.276475], [5.271841, 8.787066, 3.522913], [3.517687, 7.027357, 7.030629], [3.519575, 8.782512, 8.785784], [5.271841, 7.026765, 8.790338], [5.271841, 8.787066, 7.030037], [7.016978, 0.002503, 0.005775], [7.024108, 1.763894, 1.767166], [8.748031, 0.002503, 1.800286], [8.748031, 1.797014, 0.005775], [7.031876, 0.002503, 3.516441], [7.025403, 1.75934, 5.276475], [8.78394, 0.002503, 5.276475], [8.78115, 1.763894, 3.524209], [7.031876, 0.002503, 7.036509], [7.024108, 1.763894, 8.785784], [8.748031, 0.002503, 8.752664], [8.78115, 1.763894, 7.028741], [7.031876, 3.513169, 0.005775], [7.025403, 5.273203, 1.762612], [8.78115, 3.520937, 1.767166], [8.78394, 5.273203, 0.005775], [7.025996, 3.519049, 3.522321], [7.027665, 5.273203, 5.276475], [8.785704, 3.519641, 5.276475], [8.785704, 5.273203, 3.522913], [7.025996, 3.519049, 7.030629], [7.025403, 5.273203, 8.790338], [8.78115, 3.520937, 8.785784], [8.785704, 5.273203, 7.030037], [7.031876, 7.033237, 0.005775], [7.024108, 8.782512, 1.767166], [8.78115, 7.025469, 1.767166], [8.748031, 8.749392, 0.005775], [7.025996, 7.027357, 3.522321], [7.025403, 8.787066, 5.276475], [8.785704, 7.026765, 5.276475], [8.78115, 8.782512, 3.524209], [7.025996, 7.027357, 7.030629], [7.024108, 8.782512, 8.785784], [8.78115, 7.025469, 8.785784], [8.78115, 8.782512, 7.028741]]}, "relaxed_by_dft_angstrom": {"symbols": ["As", "Co", "Co", "Co", "Co", "Co", "Co", "Co", "Co", "Co", "Co", "Co", "Co", "Co", "Co", "Co", "Co", "Co", "Co", "Co", "Co", "Co", "Co", "Co", "Co", "Co", "Co", "Co", "Co", "Co", "Co", "Co", "Co", "Co", "Co", "Co", "Co", "Co", "Co", "Co", "Co", "Co", "Co", "Co", "Co", "Co", "Co", "Co", "Co", "Co", "Co", "Co", "Co", "Co", "Co", "Co", "Co", "Co", "Co", "Co", "Co", "Co", "Co", "Co", "Co", "Co", "Co", "Co", "Co", "Co", "Co", "Co", "Co", "Co", "Co", "Co", "Co", "Co", "Co", "Co", "Co", "Co", "Co", "Co", "Co", "Co", "Co", "Co", "Co", "Co", "Co", "Co", "Co", "Co", "Co", "Co", "Co", "Co", "Co", "Co", "Co", "Co", "Co", "Co", "Co", "Co", "Co", "Co"], "cell": [[10.5414, 0.0, 0.0], [0.0, 10.5414, 0.0], [0.0, 0.0, 10.5414]], "positions": [[0.001141, 0.002503, 0.005775], [0.001141, 1.78729, 1.790562], [1.785928, 0.002503, 1.790562], [1.785928, 1.78729, 0.005775], [0.001141, 0.002503, 3.533597], [0.001141, 1.763424, 5.276475], [1.762063, 0.002503, 5.276475], [1.763455, 1.764817, 3.523406], [0.001141, 0.002503, 7.019353], [0.001141, 1.78729, 8.762388], [1.785928, 0.002503, 8.762388], [1.763455, 1.764817, 7.029544], [0.001141, 3.530325, 0.005775], [0.001141, 5.273203, 1.766696], [1.763455, 3.520134, 1.768089], [1.762063, 5.273203, 0.005775], [0.001141, 3.514943, 3.518215], [0.001141, 5.273203, 5.276475], [1.759229, 3.519815, 5.276475], [1.759229, 5.273203, 3.523087], [0.001141, 3.514943, 7.034736], [0.001141, 5.273203, 8.786254], [1.763455, 3.520134, 8.784861], [1.759229, 5.273203, 7.029863], [0.001141, 7.016081, 0.005775], [0.001141, 8.759116, 1.790562], [1.763455, 7.026272, 1.768089], [1.785928, 8.759116, 0.005775], [0.001141, 7.031464, 3.518215], [0.001141, 8.782982, 5.276475], [1.759229, 7.026591, 5.276475], [1.763455, 8.781589, 3.523406], [0.001141, 7.031464, 7.034736], [0.001141, 8.759116, 8.762388], [1.763455, 7.026272, 8.784861], [1.763455, 8.781589, 7.029544], [3.528963, 0.002503, 0.005775], [3.518772, 1.764817, 1.768089], [5.271841, 0.002503, 1.766696], [5.271841, 1.763424, 0.005775], [3.513581, 0.002503, 3.518215], [3.518453, 1.760591, 5.276475], [5.271841, 0.002503, 5.276475], [5.271841, 1.760591, 3.523087], [3.513581, 0.002503, 7.034736], [3.518772, 1.764817, 8.784861], [5.271841, 0.002503, 8.786254], [5.271841, 1.760591, 7.029863], [3.513581, 3.514943, 0.005775], [3.518453, 5.273203, 1.763863], [5.271841, 3.519815, 1.763863], [5.271841, 5.273203, 0.005775], [3.5174, 3.518762, 3.522034], [3.516798, 5.273203, 5.276475], [5.271841, 3.51816, 5.276475], [5.271841, 5.273203, 3.521432], [3.5174, 3.518762, 7.030916], [3.518453, 5.273203, 8.789087], [5.271841, 3.519815, 8.789087], [5.271841, 5.273203, 7.031518], [3.513581, 7.031464, 0.005775], [3.518772, 8.781589, 1.768089], [5.271841, 7.026591, 1.763863], [5.271841, 8.782982, 0.005775], [3.5174, 7.027644, 3.522034], [3.518453, 8.785815, 5.276475], [5.271841, 7.028246, 5.276475], [5.271841, 8.785815, 3.523087], [3.5174, 7.027644, 7.030916], [3.518772, 8.781589, 8.784861], [5.271841, 7.026591, 8.789087], [5.271841, 8.785815, 7.029863], [7.014719, 0.002503, 0.005775], [7.02491, 1.764817, 1.768089], [8.757755, 0.002503, 1.790562], [8.757755, 1.78729, 0.005775], [7.030102, 0.002503, 3.518215], [7.025229, 1.760591, 5.276475], [8.78162, 0.002503, 5.276475], [8.780227, 1.764817, 3.523406], [7.030102, 0.002503, 7.034736], [7.02491, 1.764817, 8.784861], [8.757755, 0.002503, 8.762388], [8.780227, 1.764817, 7.029544], [7.030102, 3.514943, 0.005775], [7.025229, 5.273203, 1.763863], [8.780227, 3.520134, 1.768089], [8.78162, 5.273203, 0.005775], [7.026282, 3.518762, 3.522034], [7.026884, 5.273203, 5.276475], [8.784453, 3.519815, 5.276475], [8.784453, 5.273203, 3.523087], [7.026282, 3.518762, 7.030916], [7.025229, 5.273203, 8.789087], [8.780227, 3.520134, 8.784861], [8.784453, 5.273203, 7.029863], [7.030102, 7.031464, 0.005775], [7.02491, 8.781589, 1.768089], [8.780227, 7.026272, 1.768089], [8.757755, 8.759116, 0.005775], [7.026282, 7.027644, 3.522034], [7.025229, 8.785815, 5.276475], [8.784453, 7.026591, 5.276475], [8.780227, 8.781589, 3.523406], [7.026282, 7.027644, 7.030916], [7.02491, 8.781589, 8.784861], [8.780227, 7.026272, 8.784861], [8.780227, 8.781589, 7.029544]]}}, {"cell": "clean Σ5(210) tilt boundary", "dft_version": "0.2.0", "k_mesh": [5, 4, 2], "energy_eV": -451566.4246210194, "stress_GPa": [[1.6314, -0.0106, 0.0351], [-0.0106, 3.216, 0.0229], [0.0351, 0.0229, 0.1059]], "total_site_moment_bohr_magnetons": 171.86, "start_made_by": "relaxation in the learned potential PET-OMat", "start_angstrom": {"symbols": ["Co", "Co", "Co", "Co", "Co", "Co", "Co", "Co", "Co", "Co", "Co", "Co", "Co", "Co", "Co", "Co", "Co", "Co", "Co", "Co", "Co", "Co", "Co", "Co", "Co", "Co", "Co", "Co", "Co", "Co", "Co", "Co", "Co", "Co", "Co", "Co", "Co", "Co", "Co", "Co", "Co", "Co", "Co", "Co", "Co", "Co", "Co", "Co", "Co", "Co", "Co", "Co", "Co", "Co", "Co", "Co", "Co", "Co", "Co", "Co", "Co", "Co", "Co", "Co", "Co", "Co", "Co", "Co", "Co", "Co", "Co", "Co", "Co", "Co", "Co", "Co", "Co", "Co", "Co", "Co", "Co", "Co", "Co", "Co", "Co", "Co", "Co", "Co"], "cell": [[7.0276, 0.0, 0.0], [0.0, 7.857096, -0.0], [-1.7569, -0.78571, 17.805987]], "positions": [[1.753147, 3.133728, 14.070207], [3.510207, 4.693011, 14.590036], [1.753363, 6.259583, 15.442981], [1.753302, 3.944539, 16.295298], [3.510115, 5.486709, 17.005949], [5.267083, -0.78548, 17.817278], [1.753352, 1.585137, 0.82262], [3.510165, 3.127307, 1.533271], [3.510104, 0.812263, 2.385587], [1.75326, 2.378835, 3.238532], [3.510319, 3.938118, 3.758361], [1.752694, 5.520577, 12.975297], [1.753119, 3.137698, 11.877654], [3.509909, 4.696283, 11.354159], [3.509965, 2.325697, 10.513047], [1.753144, 3.947771, 9.649158], [1.753283, 1.571649, 8.914284], [3.510322, 3.124075, 8.17941], [1.753502, 4.74615, 7.315522], [1.753558, 2.375563, 6.474409], [3.510348, 3.934149, 5.950914], [3.510773, 1.551269, 4.853271], [3.510047, 7.062276, 14.070207], [5.267107, 0.764463, 14.590036], [3.510263, 2.331036, 15.442981], [3.510202, 0.015991, 16.295298], [5.267015, 1.558161, 17.005949], [-0.003617, 3.143068, 17.817278], [3.510252, 5.513685, 0.82262], [5.267065, 7.055855, 1.533271], [5.267004, 4.740811, 2.385587], [3.51016, 6.307383, 3.238532], [5.267219, 0.00957, 3.758361], [3.509594, 1.59203, 12.975297], [3.510019, 7.066245, 11.877654], [5.266809, 0.767735, 11.354159], [5.266865, 6.254244, 10.513047], [3.510044, 0.019223, 9.649158], [3.510183, 5.500197, 8.914284], [5.267222, 7.052623, 8.17941], [3.510402, 0.817602, 7.315522], [3.510458, 6.304111, 6.474409], [5.267248, 0.005601, 5.950914], [5.267673, 5.479817, 4.853271], [5.266947, 3.133728, 14.070207], [-0.003593, 4.693011, 14.590036], [5.267163, 6.259583, 15.442981], [5.267102, 3.944539, 16.295298], [-0.003685, 5.486709, 17.005949], [1.753283, -0.78548, 17.817278], [5.267152, 1.585137, 0.82262], [-0.003635, 3.127307, 1.533271], [-0.003696, 0.812263, 2.385587], [5.26706, 2.378835, 3.238532], [-0.003481, 3.938118, 3.758361], [5.266494, 5.520577, 12.975297], [5.266919, 3.137698, 11.877654], [-0.003891, 4.696283, 11.354159], [-0.003835, 2.325697, 10.513047], [5.266944, 3.947771, 9.649158], [5.267083, 1.571649, 8.914284], [-0.003478, 3.124075, 8.17941], [5.267302, 4.74615, 7.315522], [5.267358, 2.375563, 6.474409], [-0.003452, 3.934149, 5.950914], [-0.003027, 1.551269, 4.853271], [-0.003753, 7.062276, 14.070207], [1.753307, 0.764463, 14.590036], [-0.003537, 2.331036, 15.442981], [-0.003598, 0.015991, 16.295298], [1.753215, 1.558161, 17.005949], [3.510183, 3.143068, 17.817278], [-0.003548, 5.513685, 0.82262], [1.753265, 7.055855, 1.533271], [1.753204, 4.740811, 2.385587], [-0.00364, 6.307383, 3.238532], [1.753419, 0.00957, 3.758361], [-0.004206, 1.59203, 12.975297], [-0.003781, 7.066245, 11.877654], [1.753009, 0.767735, 11.354159], [1.753065, 6.254244, 10.513047], [-0.003756, 0.019223, 9.649158], [-0.003617, 5.500197, 8.914284], [1.753422, 7.052623, 8.17941], [-0.003398, 0.817602, 7.315522], [-0.003342, 6.304111, 6.474409], [1.753448, 0.005601, 5.950914], [1.753873, 5.479817, 4.853271]]}, "relaxed_by_dft_angstrom": {"symbols": ["Co", "Co", "Co", "Co", "Co", "Co", "Co", "Co", "Co", "Co", "Co", "Co", "Co", "Co", "Co", "Co", "Co", "Co", "Co", "Co", "Co", "Co", "Co", "Co", "Co", "Co", "Co", "Co", "Co", "Co", "Co", "Co", "Co", "Co", "Co", "Co", "Co", "Co", "Co", "Co", "Co", "Co", "Co", "Co", "Co", "Co", "Co", "Co", "Co", "Co", "Co", "Co", "Co", "Co", "Co", "Co", "Co", "Co", "Co", "Co", "Co", "Co", "Co", "Co", "Co", "Co", "Co", "Co", "Co", "Co", "Co", "Co", "Co", "Co", "Co", "Co", "Co", "Co", "Co", "Co", "Co", "Co", "Co", "Co", "Co", "Co", "Co", "Co"], "cell": [[7.0276, 0.0, 0.0], [0.0, 7.857096, 0.0], [-1.7569, -0.78571, 17.805987]], "positions": [[1.753403, 3.126752, 14.063715], [3.510309, 4.68473, 14.605615], [1.753304, 6.254845, 15.459917], [1.75337, 3.94184, 16.287407], [3.510266, 5.491234, 17.007361], [5.267083, -0.78548, 17.817278], [1.753201, 1.580612, 0.821207], [3.510097, 3.130007, 1.541161], [3.510163, 0.817001, 2.368651], [1.753158, 2.387116, 3.222953], [3.510063, 3.945094, 3.764853], [1.753025, 5.52484, 12.976732], [1.752983, 3.131037, 11.879602], [3.509924, 4.687573, 11.351225], [3.509956, 2.321942, 10.498071], [1.753191, 3.946679, 9.653115], [1.753283, 1.571649, 8.914284], [3.510276, 3.125167, 8.175454], [1.753511, 4.749904, 7.330497], [1.753543, 2.384273, 6.477343], [3.510484, 3.940809, 5.948966], [3.510442, 1.547006, 4.851836], [3.510303, 7.0553, 14.063715], [5.267209, 0.756182, 14.605615], [3.510204, 2.326297, 15.459917], [3.51027, 0.013292, 16.287407], [5.267166, 1.562686, 17.007361], [-0.003617, 3.143068, 17.817278], [3.510101, 5.50916, 0.821207], [5.266997, 7.058555, 1.541161], [5.267063, 4.745549, 2.368651], [3.510058, 6.315664, 3.222953], [5.266963, 0.016546, 3.764853], [3.509925, 1.596292, 12.976732], [3.509883, 7.059585, 11.879602], [5.266824, 0.759025, 11.351225], [5.266856, 6.25049, 10.498071], [3.510091, 0.018131, 9.653115], [3.510183, 5.500197, 8.914284], [5.267176, 7.053715, 8.175454], [3.510411, 0.821356, 7.330497], [3.510443, 6.312821, 6.477343], [5.267384, 0.012261, 5.948966], [5.267342, 5.475554, 4.851836], [5.267203, 3.126752, 14.063715], [-0.003491, 4.68473, 14.605615], [5.267104, 6.254845, 15.459917], [5.26717, 3.94184, 16.287407], [-0.003534, 5.491234, 17.007361], [1.753283, -0.78548, 17.817278], [5.267001, 1.580612, 0.821207], [-0.003703, 3.130007, 1.541161], [-0.003637, 0.817001, 2.368651], [5.266958, 2.387116, 3.222953], [-0.003737, 3.945094, 3.764853], [5.266825, 5.52484, 12.976732], [5.266783, 3.131037, 11.879602], [-0.003876, 4.687573, 11.351225], [-0.003844, 2.321942, 10.498071], [5.266991, 3.946679, 9.653115], [5.267083, 1.571649, 8.914284], [-0.003524, 3.125167, 8.175454], [5.267311, 4.749904, 7.330497], [5.267343, 2.384273, 6.477343], [-0.003316, 3.940809, 5.948966], [-0.003358, 1.547006, 4.851836], [-0.003497, 7.0553, 14.063715], [1.753409, 0.756182, 14.605615], [-0.003596, 2.326297, 15.459917], [-0.00353, 0.013292, 16.287407], [1.753366, 1.562686, 17.007361], [3.510183, 3.143068, 17.817278], [-0.003699, 5.50916, 0.821207], [1.753197, 7.058555, 1.541161], [1.753263, 4.745549, 2.368651], [-0.003742, 6.315664, 3.222953], [1.753163, 0.016546, 3.764853], [-0.003875, 1.596292, 12.976732], [-0.003917, 7.059585, 11.879602], [1.753024, 0.759025, 11.351225], [1.753056, 6.25049, 10.498071], [-0.003709, 0.018131, 9.653115], [-0.003617, 5.500197, 8.914284], [1.753376, 7.053715, 8.175454], [-0.003389, 0.821356, 7.330497], [-0.003357, 6.312821, 6.477343], [1.753584, 0.012261, 5.948966], [1.753542, 5.475554, 4.851836]]}}, {"cell": "Σ5(210) tilt boundary with one As", "site": "in place of one Co, 0.0 Å from site 1, with like sites only 2.18 Å apart, 10 neighbours at 2.23–2.72 Å and the next at 3.33", "energy_from_the_grain_eV": -0.783, "dft_version": "0.2.0", "k_mesh": [5, 4, 2], "energy_eV": -451299.6519419944, "stress_GPa": [[0.9146, -0.0098, 0.0034], [-0.0098, 2.375, -0.0135], [0.0034, -0.0135, -0.6746]], "total_site_moment_bohr_magnetons": 168.97, "start_made_by": "relaxation in the learned potential PET-OMat", "start_angstrom": {"symbols": ["Co", "Co", "Co", "Co", "Co", "Co", "Co", "Co", "Co", "Co", "Co", "Co", "Co", "Co", "Co", "Co", "Co", "Co", "Co", "Co", "Co", "Co", "As", "Co", "Co", "Co", "Co", "Co", "Co", "Co", "Co", "Co", "Co", "Co", "Co", "Co", "Co", "Co", "Co", "Co", "Co", "Co", "Co", "Co", "Co", "Co", "Co", "Co", "Co", "Co", "Co", "Co", "Co", "Co", "Co", "Co", "Co", "Co", "Co", "Co", "Co", "Co", "Co", "Co", "Co", "Co", "Co", "Co", "Co", "Co", "Co", "Co", "Co", "Co", "Co", "Co", "Co", "Co", "Co", "Co", "Co", "Co", "Co", "Co", "Co", "Co", "Co", "Co"], "cell": [[7.0276, 0.0, 0.0], [0.0, 7.857096, 0.0], [-1.7569, -0.78571, 17.805987]], "positions": [[1.74045, 3.119734, 14.065753], [3.511212, 4.603314, 14.636934], [1.707294, 6.217561, 15.511788], [1.750023, 3.912604, 16.300089], [3.510201, 5.459375, 17.027858], [5.270087, -0.807257, 17.836766], [1.753282, 1.561063, 0.835567], [3.512366, 3.110169, 1.550834], [3.512297, 0.802815, 2.382892], [1.753583, 2.37513, 3.2261], [3.507179, 3.934928, 3.771576], [1.728902, 5.50784, 12.948481], [1.752633, 3.161207, 11.877059], [3.509158, 4.71861, 11.333846], [3.50969, 2.353812, 10.488289], [1.753977, 3.976239, 9.648934], [1.755185, 1.600281, 8.908441], [3.510518, 3.153552, 8.171694], [1.75216, 4.778688, 7.331646], [1.753174, 2.409132, 6.474124], [3.509127, 3.966942, 5.952708], [3.507218, 1.551539, 4.857656], [3.511125, 6.985578, 14.123919], [5.293121, 0.766925, 14.612411], [3.510136, 2.31543, 15.469951], [3.510197, 0.004049, 16.335628], [5.268972, 1.539445, 17.017267], [-0.003517, 3.1203, 17.829945], [3.514422, 5.485924, 0.834802], [5.266953, 7.041763, 1.552516], [5.267204, 4.72878, 2.377661], [3.510146, 6.303341, 3.228775], [5.267283, 0.004886, 3.774858], [3.51053, 1.659085, 12.953294], [3.508946, 7.110212, 11.907699], [5.269166, 0.79868, 11.327424], [5.255519, 6.285862, 10.504579], [3.509831, 0.038377, 9.668212], [3.510304, 5.529033, 8.910406], [5.26446, 7.079849, 8.176284], [3.51033, 0.847864, 7.333075], [3.510748, 6.338467, 6.471254], [5.268359, 0.036833, 5.955836], [5.26906, 5.479257, 4.854814], [5.281116, 3.118331, 14.065991], [-0.004052, 4.665524, 14.615964], [5.313583, 6.21765, 15.513474], [5.270761, 3.912196, 16.300009], [-0.003319, 5.468595, 17.019075], [1.750317, -0.807707, 17.83644], [5.266902, 1.558235, 0.826971], [-0.005904, 3.110236, 1.550569], [-0.005573, 0.803337, 2.383027], [5.266591, 2.378185, 3.241735], [-0.000256, 3.934621, 3.771104], [5.291399, 5.507237, 12.948671], [5.266884, 3.161419, 11.877509], [-0.004567, 4.721825, 11.34762], [-0.004448, 2.356705, 10.493304], [5.265762, 3.976055, 9.649286], [5.264641, 1.600437, 8.907341], [-0.004119, 3.153075, 8.174302], [5.268191, 4.777367, 7.331366], [5.266476, 2.410461, 6.467582], [-0.001887, 3.965088, 5.952552], [0.000201, 1.552409, 4.856586], [-0.003218, 7.043837, 14.064988], [1.727453, 0.767137, 14.610736], [-0.002779, 2.286137, 15.462616], [-0.003315, -0.008412, 16.30182], [1.751925, 1.539522, 17.017447], [3.51016, 3.117064, 17.825532], [-0.00782, 5.486007, 0.834245], [1.753437, 7.037695, 1.554334], [1.753493, 4.728651, 2.374067], [-0.00384, 6.30369, 3.226943], [1.75329, 0.006672, 3.77322], [-0.003898, 1.605929, 12.96608], [-0.004393, 7.096661, 11.880179], [1.749292, 0.798402, 11.328501], [1.763137, 6.285836, 10.503931], [-0.004089, 0.046327, 9.648666], [-0.004281, 5.530618, 8.917267], [1.755599, 7.080064, 8.176532], [-0.003892, 0.848986, 7.33289], [-0.005005, 6.337652, 6.477357], [1.752644, 0.034671, 5.955822], [1.752277, 5.483823, 4.854869]]}, "relaxed_by_dft_angstrom": {"symbols": ["Co", "Co", "Co", "Co", "Co", "Co", "Co", "Co", "Co", "Co", "Co", "Co", "Co", "Co", "Co", "Co", "Co", "Co", "Co", "Co", "Co", "Co", "As", "Co", "Co", "Co", "Co", "Co", "Co", "Co", "Co", "Co", "Co", "Co", "Co", "Co", "Co", "Co", "Co", "Co", "Co", "Co", "Co", "Co", "Co", "Co", "Co", "Co", "Co", "Co", "Co", "Co", "Co", "Co", "Co", "Co", "Co", "Co", "Co", "Co", "Co", "Co", "Co", "Co", "Co", "Co", "Co", "Co", "Co", "Co", "Co", "Co", "Co", "Co", "Co", "Co", "Co", "Co", "Co", "Co", "Co", "Co", "Co", "Co", "Co", "Co", "Co", "Co"], "cell": [[7.0276, 0.0, 0.0], [0.0, 7.857096, 0.0], [-1.7569, -0.78571, 17.805987]], "positions": [[1.745752, 3.120168, 14.067131], [3.510399, 4.625898, 14.633953], [1.719635, 6.24239, 15.505382], [1.753269, 3.929516, 16.30443], [3.510405, 5.46702, 17.040139], [5.268977, -0.795135, 17.84387], [1.753411, 1.574154, 0.846759], [3.510595, 3.120562, 1.559086], [3.512026, 0.813225, 2.392387], [1.753107, 2.383059, 3.240462], [3.508465, 3.938667, 3.774061], [1.703833, 5.48819, 12.932366], [1.742275, 3.145877, 11.87692], [3.509464, 4.692821, 11.336506], [3.509985, 2.340155, 10.496771], [1.755192, 3.959792, 9.642554], [1.755926, 1.589055, 8.900761], [3.510235, 3.141104, 8.168115], [1.753582, 4.769859, 7.324933], [1.753018, 2.403206, 6.465419], [3.51035, 3.960387, 5.9518], [3.509889, 1.550037, 4.85514], [3.510488, 7.020376, 14.099915], [5.299895, 0.788574, 14.661803], [3.510121, 2.342773, 15.49324], [3.510373, 0.022297, 16.337194], [5.271948, 1.553826, 17.033811], [-0.0035, 3.13404, 17.8332], [3.511227, 5.498392, 0.838622], [5.267085, 7.05022, 1.554993], [5.266805, 4.74016, 2.389715], [3.509195, 6.309951, 3.240081], [5.268316, 0.006835, 3.774417], [3.50961, 1.635882, 12.955649], [3.509279, 7.062532, 11.867272], [5.278176, 0.78042, 11.303697], [5.265073, 6.267725, 10.488511], [3.510127, 0.03316, 9.656436], [3.509879, 5.516739, 8.906262], [5.265479, 7.069654, 8.167795], [3.509843, 0.840674, 7.326432], [3.510852, 6.330879, 6.465965], [5.264908, 0.031534, 5.952913], [5.267791, 5.478402, 4.85275], [5.274674, 3.11996, 14.067268], [-0.003659, 4.68125, 14.633143], [5.301065, 6.24254, 15.504979], [5.267198, 3.929487, 16.304078], [-0.003725, 5.476316, 17.02232], [1.751741, -0.795438, 17.844166], [5.267128, 1.569495, 0.835354], [-0.003975, 3.120758, 1.55833], [-0.005414, 0.813388, 2.390908], [5.267337, 2.381176, 3.244222], [-0.002139, 3.938916, 3.773198], [5.315554, 5.488427, 12.932222], [5.27728, 3.145992, 11.877208], [-0.003674, 4.703492, 11.319657], [-0.004104, 2.341075, 10.480147], [5.264583, 3.959823, 9.643114], [5.263935, 1.588992, 8.900061], [-0.003934, 3.142572, 8.168341], [5.26703, 4.769571, 7.32575], [5.26762, 2.403527, 6.463973], [-0.003524, 3.959185, 5.950871], [-0.003192, 1.550087, 4.854838], [-0.003521, 7.063132, 14.067082], [1.7209, 0.788446, 14.661843], [-0.003352, 2.308051, 15.46894], [-0.003457, -0.005672, 16.32613], [1.748594, 1.553484, 17.034484], [3.510074, 3.129967, 17.838645], [-0.004689, 5.498245, 0.837763], [1.753367, 7.049429, 1.554007], [1.753356, 4.74152, 2.38845], [-0.002806, 6.309416, 3.236466], [1.752051, 0.009918, 3.771975], [-0.003422, 1.588524, 12.971235], [-0.003928, 7.076665, 11.874412], [1.741407, 0.780429, 11.303668], [1.754368, 6.267942, 10.487936], [-0.00397, 0.030383, 9.638397], [-0.003488, 5.516479, 8.900728], [1.754661, 7.070084, 8.16747], [-0.003335, 0.83965, 7.326371], [-0.003763, 6.333006, 6.463893], [1.755517, 0.030532, 5.951464], [1.752758, 5.480197, 4.853035]]}}, {"cell": "Σ5(210) tilt boundary with one As", "site": "interstitial, 11 neighbours at 2.23–2.90 Å and the next at 3.47", "energy_from_the_grain_eV": -0.5, "dft_version": "0.2.0", "k_mesh": [5, 4, 2], "energy_eV": -456430.8037651195, "stress_GPa": [[-1.0358, -0.0159, -0.009], [-0.0159, 0.5944, -0.0334], [-0.009, -0.0334, -3.0769]], "total_site_moment_bohr_magnetons": 170.31, "start_made_by": "relaxation in the learned potential PET-OMat", "start_angstrom": {"symbols": ["Co", "Co", "Co", "Co", "Co", "Co", "Co", "Co", "Co", "Co", "Co", "Co", "Co", "Co", "Co", "Co", "Co", "Co", "Co", "Co", "Co", "Co", "Co", "Co", "Co", "Co", "Co", "Co", "Co", "Co", "Co", "Co", "Co", "Co", "Co", "Co", "Co", "Co", "Co", "Co", "Co", "Co", "Co", "Co", "Co", "Co", "Co", "Co", "Co", "Co", "Co", "Co", "Co", "Co", "Co", "Co", "Co", "Co", "Co", "Co", "Co", "Co", "Co", "Co", "Co", "Co", "Co", "Co", "Co", "Co", "Co", "Co", "Co", "Co", "Co", "Co", "Co", "Co", "Co", "Co", "Co", "Co", "Co", "Co", "Co", "Co", "Co", "Co", "As"], "cell": [[7.0276, 0.0, 0.0], [0.0, 7.857096, 0.0], [-1.7569, -0.78571, 17.805987]], "positions": [[1.756812, 3.110022, 14.065945], [3.514985, 4.66176, 14.588622], [1.760584, 6.233012, 15.43869], [1.75498, 3.935104, 16.271675], [3.516236, 5.484223, 16.98277], [5.270213, -0.791944, 17.769239], [1.75915, 1.550478, 0.680748], [3.532766, 3.141877, 1.480919], [3.534336, 0.803862, 2.300358], [1.759673, 2.299519, 2.877593], [3.649282, 3.999255, 3.714176], [1.761638, 5.509094, 12.981214], [1.76036, 3.118138, 11.895674], [3.512673, 4.67497, 11.380611], [3.52755, 2.308338, 10.561826], [1.760236, 3.944403, 9.680986], [1.760364, 1.536084, 9.081646], [3.537372, 3.139497, 8.25101], [1.759552, 4.768371, 7.352895], [1.760619, 2.296546, 6.851082], [3.65216, 3.99886, 6.016186], [3.57515, 1.535157, 4.85912], [3.517843, 7.02812, 14.063941], [5.274672, 0.731351, 14.575201], [3.51223, 2.307255, 15.436836], [3.515881, 0.00116, 16.252672], [5.268086, 1.555205, 16.957555], [0.003882, 3.140045, 17.800224], [3.498396, 5.521776, 0.788459], [5.27373, 7.072469, 1.499366], [5.273602, 4.78596, 2.264439], [3.521142, 6.350268, 3.177778], [5.273513, 0.029227, 3.753641], [3.524911, 1.588257, 12.997876], [3.525691, 7.031038, 11.901021], [5.273187, 0.742634, 11.417047], [5.272076, 6.239224, 10.523132], [3.524002, 0.014086, 9.712408], [3.499568, 5.513252, 8.957416], [5.274515, 7.070478, 8.224522], [3.537831, 0.809549, 7.41086], [3.520038, 6.351162, 6.533237], [5.273961, 0.026979, 5.969146], [5.274777, 5.533439, 4.85961], [5.277576, 3.108145, 14.086232], [0.005383, 4.664633, 14.589782], [5.273356, 6.23126, 15.43865], [5.279143, 3.93766, 16.278575], [0.003854, 5.489552, 16.985317], [1.763503, -0.792182, 17.77049], [5.274299, 1.583172, 0.755225], [-0.012861, 3.142353, 1.480291], [-0.014124, 0.803327, 2.300587], [5.273733, 2.359217, 3.119006], [-0.127976, 3.998202, 3.713267], [5.272704, 5.50123, 12.984502], [5.274045, 3.125046, 11.922231], [0.006692, 4.674964, 11.381681], [-0.007235, 2.30807, 10.56313], [5.27435, 3.957839, 9.724621], [5.274322, 1.573001, 8.996368], [-0.016125, 3.139411, 8.251534], [5.274804, 4.796426, 7.448569], [5.273654, 2.356894, 6.594047], [-0.131278, 3.996294, 6.015517], [-0.054361, 1.533389, 4.858253], [0.002584, 7.021485, 14.051976], [1.759281, 0.733895, 14.564492], [0.008018, 2.307802, 15.453304], [0.004485, -0.006791, 16.226065], [1.765901, 1.553923, 16.959911], [3.516199, 3.152407, 17.763006], [0.021777, 5.522925, 0.791319], [1.760163, 7.073482, 1.520897], [1.760679, 4.758928, 2.359411], [-0.000761, 6.350676, 3.180151], [1.760792, 0.040259, 3.756156], [-0.004492, 1.586438, 13.001246], [-0.005143, 7.030277, 11.892965], [1.760124, 0.726951, 11.464836], [1.761743, 6.246518, 10.526533], [-0.003165, 0.015458, 9.709539], [0.02102, 5.513641, 8.959055], [1.76043, 7.070487, 8.207818], [-0.016995, 0.809858, 7.408717], [0.000444, 6.350599, 6.531903], [1.760971, 0.039632, 5.972192], [1.762136, 5.642811, 4.857707], [1.760438, 3.277984, 4.870174]]}, "relaxed_by_dft_angstrom": {"symbols": ["Co", "Co", "Co", "Co", "Co", "Co", "Co", "Co", "Co", "Co", "Co", "Co", "Co", "Co", "Co", "Co", "Co", "Co", "Co", "Co", "Co", "Co", "Co", "Co", "Co", "Co", "Co", "Co", "Co", "Co", "Co", "Co", "Co", "Co", "Co", "Co", "Co", "Co", "Co", "Co", "Co", "Co", "Co", "Co", "Co", "Co", "Co", "Co", "Co", "Co", "Co", "Co", "Co", "Co", "Co", "Co", "Co", "Co", "Co", "Co", "Co", "Co", "Co", "Co", "Co", "Co", "Co", "Co", "Co", "Co", "Co", "Co", "Co", "Co", "Co", "Co", "Co", "Co", "Co", "Co", "Co", "Co", "Co", "Co", "Co", "Co", "Co", "Co", "As"], "cell": [[7.0276, 0.0, 0.0], [0.0, 7.857096, 0.0], [-1.7569, -0.78571, 17.805987]], "positions": [[1.755841, 3.107694, 14.068614], [3.516282, 4.660847, 14.580645], [1.760853, 6.232599, 15.4352], [1.757631, 3.934548, 16.274192], [3.516891, 5.483362, 16.983885], [5.270664, -0.791858, 17.770348], [1.759717, 1.560161, 0.697549], [3.535472, 3.139625, 1.486107], [3.532328, 0.810679, 2.307604], [1.759641, 2.306195, 2.90122], [3.652031, 3.99879, 3.704611], [1.760229, 5.504461, 12.981069], [1.761937, 3.115146, 11.896425], [3.514079, 4.6703, 11.372286], [3.524992, 2.305127, 10.562838], [1.759564, 3.938098, 9.678522], [1.760033, 1.536868, 9.073634], [3.540865, 3.130148, 8.248864], [1.760056, 4.764544, 7.347818], [1.760691, 2.290769, 6.847971], [3.660117, 3.990906, 6.026244], [3.555913, 1.528113, 4.858368], [3.517078, 7.030646, 14.064586], [5.277174, 0.728038, 14.576068], [3.514174, 2.305225, 15.43209], [3.516137, 0.001869, 16.257163], [5.268792, 1.552961, 16.960357], [0.003963, 3.140385, 17.795121], [3.501677, 5.522614, 0.785937], [5.273884, 7.077622, 1.498452], [5.274032, 4.788453, 2.277128], [3.525394, 6.349015, 3.185942], [5.273995, 0.039085, 3.754342], [3.522947, 1.585012, 12.999403], [3.523452, 7.029664, 11.901876], [5.272366, 0.736474, 11.415584], [5.27302, 6.236591, 10.525785], [3.523051, 0.007114, 9.710531], [3.501945, 5.508143, 8.960851], [5.274222, 7.071673, 8.227568], [3.537234, 0.809854, 7.406576], [3.525082, 6.344318, 6.522175], [5.273647, 0.032527, 5.967847], [5.274214, 5.552545, 4.853094], [5.278552, 3.106816, 14.083603], [0.004569, 4.662132, 14.586792], [5.27359, 6.231461, 15.435125], [5.276907, 3.935872, 16.280051], [0.003666, 5.48798, 16.982603], [1.763513, -0.791942, 17.771171], [5.274372, 1.584696, 0.760334], [-0.015079, 3.139695, 1.485315], [-0.011922, 0.81006, 2.307663], [5.274123, 2.35527, 3.138223], [-0.131165, 3.998818, 3.703837], [5.273783, 5.499976, 12.985588], [5.271676, 3.118438, 11.916759], [0.00546, 4.669262, 11.374683], [-0.004942, 2.304497, 10.56636], [5.274504, 3.950824, 9.720037], [5.274112, 1.568679, 8.997301], [-0.020383, 3.129392, 8.248762], [5.274317, 4.802384, 7.436946], [5.273555, 2.344652, 6.580767], [-0.139691, 3.990055, 6.025807], [-0.035039, 1.528098, 4.858098], [0.003395, 7.022701, 14.053975], [1.756972, 0.73046, 14.568259], [0.006313, 2.308053, 15.448529], [0.004201, -0.005996, 16.235936], [1.765575, 1.552196, 16.961997], [3.516705, 3.147974, 17.762904], [0.019039, 5.523805, 0.78829], [1.760363, 7.074835, 1.514975], [1.760468, 4.763001, 2.361779], [-0.004693, 6.349078, 3.186968], [1.760524, 0.041896, 3.746859], [-0.002755, 1.585943, 12.999696], [-0.003221, 7.032011, 11.895021], [1.761678, 0.725532, 11.449318], [1.760759, 6.241649, 10.529505], [-0.002655, 0.008783, 9.707728], [0.018401, 5.50852, 8.961389], [1.760273, 7.069944, 8.208849], [-0.016804, 0.810104, 7.4045], [-0.004128, 6.344335, 6.521396], [1.760686, 0.035422, 5.974591], [1.761004, 5.710205, 4.85638], [1.760427, 3.332594, 4.879459]]}}, {"cell": "Σ5(210) tilt boundary with one As", "site": "in place of one Co, 0.0 Å from site 3, 12 neighbours at 2.60–2.64 Å and the next at 3.51", "energy_from_the_grain_eV": -0.484, "dft_version": "0.2.0", "k_mesh": [5, 4, 2], "energy_eV": -451299.35335835227, "stress_GPa": [[0.7386, -0.0136, 0.0094], [-0.0136, 2.52, 0.0038], [0.0094, 0.0038, -0.6655]], "total_site_moment_bohr_magnetons": 169.35, "start_made_by": "relaxation in the learned potential PET-OMat", "start_angstrom": {"symbols": ["Co", "Co", "Co", "Co", "Co", "Co", "Co", "Co", "Co", "Co", "Co", "Co", "Co", "Co", "Co", "Co", "Co", "Co", "Co", "Co", "Co", "Co", "Co", "Co", "Co", "Co", "Co", "Co", "Co", "Co", "Co", "Co", "Co", "Co", "Co", "Co", "Co", "Co", "Co", "Co", "Co", "Co", "Co", "Co", "Co", "Co", "Co", "Co", "Co", "Co", "Co", "Co", "Co", "Co", "Co", "Co", "Co", "Co", "Co", "Co", "Co", "Co", "Co", "Co", "Co", "Co", "Co", "Co", "Co", "Co", "Co", "Co", "Co", "Co", "Co", "Co", "Co", "As", "Co", "Co", "Co", "Co", "Co", "Co", "Co", "Co", "Co", "Co"], "cell": [[7.0276, 0.0, 0.0], [0.0, 7.857096, 0.0], [-1.7569, -0.78571, 17.805987]], "positions": [[1.749994, 3.13855, 14.075091], [3.509728, 4.666407, 14.596196], [1.762357, 6.253174, 15.477318], [1.761313, 3.947283, 16.30654], [3.509869, 5.494213, 17.024347], [5.267812, -0.786611, 17.832495], [1.75282, 1.582764, 0.832825], [3.508252, 3.133295, 1.5555], [3.509552, 0.822072, 2.377738], [1.75237, 2.39337, 3.23324], [3.510677, 3.952181, 3.771119], [1.74621, 5.517086, 12.981693], [1.751828, 3.143479, 11.88058], [3.50896, 4.671666, 11.371456], [3.510377, 2.336165, 10.490917], [1.76095, 3.954908, 9.647011], [1.760391, 1.576492, 8.901402], [3.510297, 3.130854, 8.166137], [1.751939, 4.754731, 7.329103], [1.753244, 2.392568, 6.469638], [3.511205, 3.950369, 5.950216], [3.510796, 1.553177, 4.854318], [3.510814, 7.039758, 14.066087], [5.229906, 0.750387, 14.664157], [3.509854, 2.337557, 15.477895], [3.50969, 0.018087, 16.29072], [5.258378, 1.562351, 17.030033], [-0.004055, 3.141808, 17.82543], [3.507903, 5.510466, 0.835707], [5.266594, 7.060188, 1.551848], [5.266577, 4.750756, 2.379723], [3.510725, 6.322743, 3.234725], [5.266629, 0.024541, 3.770891], [3.510011, 1.596324, 12.9812], [3.509909, 7.046554, 11.888158], [5.230187, 0.755744, 11.301973], [5.256699, 6.251967, 10.492354], [3.510481, 0.027118, 9.659162], [3.51034, 5.50731, 8.907787], [5.269211, 7.056304, 8.172051], [3.510644, 0.823849, 7.328609], [3.51022, 6.319552, 6.47755], [5.268028, 0.01946, 5.951771], [5.267378, 5.483494, 4.855998], [5.269915, 3.138958, 14.075054], [-0.003894, 4.711735, 14.649166], [5.257962, 6.253254, 15.4781], [5.258894, 3.947228, 16.306488], [-0.003557, 5.492978, 17.025104], [1.751971, -0.786526, 17.832723], [5.266778, 1.579048, 0.834868], [-0.002507, 3.133281, 1.55559], [-0.00337, 0.821765, 2.377742], [5.266901, 2.393355, 3.232171], [-0.004718, 3.953674, 3.770791], [5.273512, 5.516897, 12.981805], [5.268429, 3.145227, 11.880868], [-0.003721, 4.715567, 11.31809], [-0.004244, 2.349749, 10.437767], [5.25977, 3.955089, 9.64678], [5.260489, 1.57658, 8.901502], [-0.003074, 3.13032, 8.177046], [5.269316, 4.754689, 7.329041], [5.267171, 2.392363, 6.470542], [-0.002977, 3.946692, 5.948752], [-0.00337, 1.551977, 4.854347], [-0.003582, 7.021603, 14.079185], [1.790381, 0.75017, 14.663461], [-0.003742, 2.353369, 15.538029], [-0.003641, 0.009843, 16.303482], [1.761642, 1.562532, 17.030296], [3.5098, 3.145053, 17.838985], [-0.002163, 5.510558, 0.835746], [1.752748, 7.0631, 1.552922], [1.752974, 4.753277, 2.384344], [-0.005069, 6.323648, 3.23505], [1.75354, 0.023338, 3.771329], [-0.003853, 1.525024, 12.981875], [-0.002748, 7.025341, 11.874601], [1.789059, 0.7559, 11.300558], [1.763708, 6.25176, 10.49146], [-0.003535, 0.018286, 9.649289], [-0.003349, 5.506319, 8.909166], [1.751923, 7.056603, 8.172196], [-0.003027, 0.828474, 7.329765], [-0.003501, 6.320438, 6.475883], [1.753954, 0.019544, 5.952075], [1.753604, 5.482856, 4.855444]]}, "relaxed_by_dft_angstrom": {"symbols": ["Co", "Co", "Co", "Co", "Co", "Co", "Co", "Co", "Co", "Co", "Co", "Co", "Co", "Co", "Co", "Co", "Co", "Co", "Co", "Co", "Co", "Co", "Co", "Co", "Co", "Co", "Co", "Co", "Co", "Co", "Co", "Co", "Co", "Co", "Co", "Co", "Co", "Co", "Co", "Co", "Co", "Co", "Co", "Co", "Co", "Co", "Co", "Co", "Co", "Co", "Co", "Co", "Co", "Co", "Co", "Co", "Co", "Co", "Co", "Co", "Co", "Co", "Co", "Co", "Co", "Co", "Co", "Co", "Co", "Co", "Co", "Co", "Co", "Co", "Co", "Co", "Co", "As", "Co", "Co", "Co", "Co", "Co", "Co", "Co", "Co", "Co", "Co"], "cell": [[7.0276, 0.0, 0.0], [0.0, 7.857096, 0.0], [-1.7569, -0.78571, 17.805987]], "positions": [[1.764823, 3.129632, 14.078443], [3.510356, 4.680299, 14.611476], [1.752661, 6.249409, 15.471494], [1.753859, 3.944164, 16.30522], [3.509842, 5.489918, 17.020885], [5.265925, -0.786384, 17.835259], [1.753361, 1.587346, 0.836957], [3.508178, 3.134905, 1.553079], [3.510409, 0.82226, 2.381872], [1.752936, 2.394469, 3.242846], [3.510616, 3.948762, 3.76976], [1.741615, 5.506827, 12.982118], [1.763946, 3.135954, 11.879306], [3.509786, 4.68761, 11.349321], [3.510159, 2.342577, 10.481561], [1.752918, 3.950482, 9.648181], [1.758891, 1.575797, 8.899194], [3.510155, 3.134889, 8.166943], [1.754293, 4.754121, 7.328751], [1.753946, 2.393704, 6.468916], [3.510118, 3.949439, 5.947552], [3.510654, 1.548196, 4.852399], [3.510084, 7.044383, 14.069429], [5.226113, 0.744425, 14.682351], [3.51027, 2.341627, 15.486842], [3.509871, 0.011298, 16.305765], [5.261678, 1.560281, 17.033802], [-0.003812, 3.141795, 17.833098], [3.509123, 5.512114, 0.83618], [5.266829, 7.060674, 1.551953], [5.267248, 4.753074, 2.385328], [3.511778, 6.322255, 3.239684], [5.267062, 0.020557, 3.769938], [3.50999, 1.578794, 12.983015], [3.510135, 7.048706, 11.88386], [5.223524, 0.752024, 11.281547], [5.269047, 6.248021, 10.497312], [3.510514, 0.022448, 9.644735], [3.510191, 5.504192, 8.912372], [5.26667, 7.05588, 8.169403], [3.510287, 0.8273, 7.32265], [3.509893, 6.320265, 6.465235], [5.26923, 0.019416, 5.950195], [5.266904, 5.48113, 4.857072], [5.255696, 3.129428, 14.078339], [-0.003778, 4.717367, 14.637043], [5.267176, 6.249365, 15.472304], [5.266232, 3.944091, 16.305389], [-0.003679, 5.489279, 17.026239], [1.754118, -0.786391, 17.834958], [5.266558, 1.584332, 0.837758], [-0.001939, 3.135482, 1.554568], [-0.004352, 0.822904, 2.381649], [5.267002, 2.393052, 3.239616], [-0.004353, 3.950397, 3.772541], [5.27862, 5.506582, 12.982069], [5.255763, 3.136426, 11.879205], [-0.003407, 4.723962, 11.331859], [-0.003754, 2.340691, 10.467384], [5.267402, 3.950607, 9.648106], [5.261635, 1.575699, 8.899428], [-0.00355, 3.127631, 8.173169], [5.266195, 4.754131, 7.328791], [5.266992, 2.393949, 6.470452], [-0.003406, 3.950732, 5.950649], [-0.003949, 1.551441, 4.850687], [-0.004264, 7.060333, 14.080792], [1.794161, 0.744212, 14.682038], [-0.003805, 2.344901, 15.502421], [-0.003573, 0.001521, 16.322734], [1.758359, 1.560793, 17.032794], [3.510115, 3.148119, 17.838988], [-0.002939, 5.512029, 0.836137], [1.753094, 7.061918, 1.551917], [1.752875, 4.753089, 2.384204], [-0.005727, 6.322415, 3.238876], [1.752756, 0.020557, 3.768076], [-0.003284, 1.55771, 12.988917], [-0.003508, 7.068254, 11.87234], [1.797071, 0.752016, 11.280463], [1.751254, 6.248416, 10.496883], [-0.003855, 0.011248, 9.626869], [-0.003385, 5.501884, 8.905441], [1.754106, 7.056165, 8.168962], [-0.003203, 0.83295, 7.325465], [-0.002816, 6.320435, 6.475558], [1.7515, 0.019946, 5.948692], [1.753633, 5.480341, 4.854118]]}}, {"cell": "Σ5(210) tilt boundary with one As", "site": "in place of one Co, 0.0 Å from site 2, 11 neighbours at 2.41–2.61 Å and the next at 3.36", "energy_from_the_grain_eV": -0.413, "dft_version": "0.2.0", "k_mesh": [5, 4, 2], "energy_eV": -451299.2841754296, "stress_GPa": [[0.9957, -0.01, -0.0023], [-0.01, 2.5789, -0.0633], [-0.0023, -0.0633, -0.5751]], "total_site_moment_bohr_magnetons": 169.15, "start_made_by": "relaxation in the learned potential PET-OMat", "start_angstrom": {"symbols": ["Co", "Co", "Co", "Co", "Co", "Co", "Co", "Co", "Co", "Co", "Co", "Co", "Co", "Co", "Co", "Co", "Co", "Co", "Co", "Co", "Co", "Co", "Co", "Co", "Co", "Co", "Co", "Co", "Co", "Co", "Co", "Co", "Co", "Co", "Co", "Co", "Co", "Co", "Co", "Co", "Co", "Co", "Co", "Co", "Co", "Co", "Co", "Co", "Co", "Co", "Co", "Co", "Co", "Co", "Co", "Co", "Co", "As", "Co", "Co", "Co", "Co", "Co", "Co", "Co", "Co", "Co", "Co", "Co", "Co", "Co", "Co", "Co", "Co", "Co", "Co", "Co", "Co", "Co", "Co", "Co", "Co", "Co", "Co", "Co", "Co", "Co", "Co"], "cell": [[7.0276, 0.0, 0.0], [0.0, 7.857096, 0.0], [-1.7569, -0.78571, 17.805987]], "positions": [[1.733252, 3.125961, 14.077592], [3.509392, 4.674354, 14.598433], [1.761651, 6.251845, 15.489517], [1.76177, 3.932163, 16.306678], [3.509397, 5.485398, 17.025141], [5.265346, -0.788163, 17.835649], [1.752903, 1.578052, 0.832346], [3.509149, 3.125441, 1.547227], [3.509854, 0.816222, 2.379315], [1.753973, 2.387969, 3.230106], [3.509115, 3.948978, 3.763719], [1.737303, 5.527521, 13.024947], [1.734132, 3.130621, 11.881494], [3.508501, 4.694788, 11.387162], [3.510185, 2.340741, 10.505431], [1.793095, 3.940544, 9.627103], [1.764337, 1.576377, 8.904531], [3.51015, 3.134068, 8.172681], [1.763021, 4.758558, 7.316111], [1.751283, 2.391169, 6.469124], [3.511139, 3.940058, 5.941315], [3.510736, 1.546797, 4.853822], [3.510588, 7.041599, 14.082723], [5.259455, 0.747622, 14.607901], [3.509692, 2.322821, 15.46182], [3.509753, 0.012577, 16.299963], [5.263245, 1.555154, 17.01647], [-0.004263, 3.136994, 17.825436], [3.510334, 5.505557, 0.835417], [5.265445, 7.055558, 1.552208], [5.267724, 4.743614, 2.375688], [3.51, 6.317395, 3.237676], [5.269196, 0.018207, 3.770046], [3.51022, 1.640748, 12.967055], [3.510821, 7.06834, 11.905895], [5.243887, 0.773912, 11.351603], [5.234792, 6.29566, 10.488026], [3.510543, 0.01583, 9.659948], [3.510528, 5.513515, 8.902267], [5.260713, 7.061006, 8.16806], [3.510917, 0.827485, 7.32569], [3.51034, 6.323141, 6.452909], [5.274388, 0.021535, 5.949296], [5.275357, 5.479386, 4.850589], [5.286534, 3.125956, 14.077081], [-0.003541, 4.686418, 14.714809], [5.257818, 6.251516, 15.490613], [5.257867, 3.931937, 16.305243], [-0.003567, 5.488878, 17.0371], [1.754035, -0.78797, 17.834997], [5.266428, 1.576907, 0.833961], [-0.003649, 3.127055, 1.548577], [-0.00389, 0.818005, 2.37873], [5.265443, 2.388875, 3.231431], [-0.003115, 3.944562, 3.769499], [5.282155, 5.526802, 13.02574], [5.287562, 3.132867, 11.880324], [-0.00238, 4.728551, 11.319549], [-0.002955, 2.257907, 10.477453], [5.227708, 3.940626, 9.626263], [5.256877, 1.577009, 8.904636], [-0.003029, 3.128287, 8.172547], [5.258503, 4.758403, 7.316255], [5.26926, 2.391202, 6.469434], [-0.002774, 3.949495, 5.952052], [-0.003202, 1.554636, 4.85537], [-0.004504, 7.041288, 14.096764], [1.760158, 0.747208, 14.606005], [-0.004042, 2.310095, 15.474869], [-0.003996, 0.00737, 16.303296], [1.75622, 1.555126, 17.015556], [3.509808, 3.133951, 17.830673], [-0.004846, 5.505844, 0.832409], [1.753845, 7.05858, 1.557204], [1.75194, 4.74451, 2.373447], [-0.004353, 6.315602, 3.223558], [1.750758, 0.018948, 3.771525], [-0.004218, 1.557503, 12.985381], [-0.003612, 7.143089, 11.905882], [1.775868, 0.772576, 11.351965], [1.786243, 6.296362, 10.487265], [-0.00346, 0.032027, 9.64204], [-0.00303, 5.519248, 8.847415], [1.760564, 7.060961, 8.168048], [-0.003249, 0.830104, 7.333607], [-0.003403, 6.318475, 6.493198], [1.747744, 0.021639, 5.950316], [1.745967, 5.479913, 4.849979]]}, "relaxed_by_dft_angstrom": {"symbols": ["Co", "Co", "Co", "Co", "Co", "Co", "Co", "Co", "Co", "Co", "Co", "Co", "Co", "Co", "Co", "Co", "Co", "Co", "Co", "Co", "Co", "Co", "Co", "Co", "Co", "Co", "Co", "Co", "Co", "Co", "Co", "Co", "Co", "Co", "Co", "Co", "Co", "Co", "Co", "Co", "Co", "Co", "Co", "Co", "Co", "Co", "Co", "Co", "Co", "Co", "Co", "Co", "Co", "Co", "Co", "Co", "Co", "As", "Co", "Co", "Co", "Co", "Co", "Co", "Co", "Co", "Co", "Co", "Co", "Co", "Co", "Co", "Co", "Co", "Co", "Co", "Co", "Co", "Co", "Co", "Co", "Co", "Co", "Co", "Co", "Co", "Co", "Co"], "cell": [[7.0276, 0.0, 0.0], [0.0, 7.857096, 0.0], [-1.7569, -0.78571, 17.805987]], "positions": [[1.740435, 3.135249, 14.071537], [3.510265, 4.687142, 14.623229], [1.75908, 6.254898, 15.478463], [1.760297, 3.934835, 16.305573], [3.510203, 5.486752, 17.026795], [5.265897, -0.784952, 17.835214], [1.752787, 1.580842, 0.83506], [3.510195, 3.129174, 1.54515], [3.511056, 0.818411, 2.379183], [1.755826, 2.388488, 3.233842], [3.509666, 3.944378, 3.76654], [1.766279, 5.556973, 13.025681], [1.742516, 3.135985, 11.871744], [3.510143, 4.68867, 11.367596], [3.510361, 2.321157, 10.504547], [1.783093, 3.935823, 9.622999], [1.763108, 1.56868, 8.906523], [3.510421, 3.133212, 8.175634], [1.760432, 4.759884, 7.308926], [1.752913, 2.387492, 6.472557], [3.511065, 3.943845, 5.944059], [3.510738, 1.541313, 4.851486], [3.510182, 7.061606, 14.084416], [5.263315, 0.75671, 14.605607], [3.509546, 2.32149, 15.460725], [3.509975, 0.012246, 16.308513], [5.266611, 1.556915, 17.017402], [-0.00379, 3.139989, 17.826548], [3.509816, 5.509538, 0.834154], [5.266726, 7.058238, 1.55065], [5.267113, 4.746139, 2.379352], [3.510252, 6.317127, 3.236959], [5.26737, 0.016029, 3.769158], [3.509526, 1.635354, 12.979586], [3.509427, 7.055, 11.899563], [5.245688, 0.76727, 11.361643], [5.23278, 6.285157, 10.481448], [3.510293, 0.012863, 9.657572], [3.510115, 5.50685, 8.891505], [5.260105, 7.060908, 8.165441], [3.509804, 0.822618, 7.324487], [3.510772, 6.325751, 6.451911], [5.278746, 0.018185, 5.94778], [5.275474, 5.47593, 4.850448], [5.279634, 3.13453, 14.071731], [-0.003908, 4.682659, 14.710619], [5.261117, 6.255145, 15.478843], [5.259539, 3.934509, 16.305065], [-0.004064, 5.488856, 17.030467], [1.754319, -0.785343, 17.834666], [5.26741, 1.580712, 0.833474], [-0.004224, 3.129117, 1.545258], [-0.004674, 0.82004, 2.382419], [5.264069, 2.387693, 3.232273], [-0.003471, 3.939991, 3.766402], [5.25281, 5.557466, 13.025837], [5.277468, 3.136051, 11.872104], [-0.00367, 4.707892, 11.345765], [-0.003961, 2.260336, 10.487183], [5.237713, 3.93588, 9.62364], [5.257333, 1.568591, 8.906043], [-0.003258, 3.127244, 8.164505], [5.260342, 4.759919, 7.31008], [5.268389, 2.387647, 6.473859], [-0.00378, 3.951635, 5.949982], [-0.003582, 1.558738, 4.853926], [-0.00385, 7.049549, 14.097229], [1.756698, 0.756721, 14.605854], [-0.003511, 2.318491, 15.465368], [-0.00367, 0.0133, 16.308183], [1.753474, 1.556727, 17.017617], [3.509863, 3.137666, 17.829567], [-0.003744, 5.509215, 0.833266], [1.753472, 7.058389, 1.553647], [1.752902, 4.746545, 2.378112], [-0.003861, 6.317602, 3.23038], [1.753085, 0.018117, 3.767976], [-0.003613, 1.554992, 12.998051], [-0.00366, 7.107694, 11.900598], [1.774384, 0.767835, 11.360602], [1.787229, 6.285529, 10.480952], [-0.003671, 0.028297, 9.650221], [-0.003276, 5.51043, 8.866765], [1.76063, 7.060997, 8.165319], [-0.002858, 0.827179, 7.338251], [-0.003507, 6.318103, 6.493322], [1.741858, 0.016765, 5.946572], [1.745307, 5.475846, 4.848994]]}}, {"cell": "clean Σ5(310) tilt boundary", "dft_version": "0.2.0", "k_mesh": [5, 4, 2], "energy_eV": -492618.604804432, "stress_GPa": [[0.0488, 0.0481, -0.0132], [0.0481, 1.1617, 0.0395], [-0.0132, 0.0395, 0.5342]], "total_site_moment_bohr_magnetons": 187.54, "start_made_by": "relaxation in the learned potential PET-OMat", "start_angstrom": {"symbols": ["Co", "Co", "Co", "Co", "Co", "Co", "Co", "Co", "Co", "Co", "Co", "Co", "Co", "Co", "Co", "Co", "Co", "Co", "Co", "Co", "Co", "Co", "Co", "Co", "Co", "Co", "Co", "Co", "Co", "Co", "Co", "Co", "Co", "Co", "Co", "Co", "Co", "Co", "Co", "Co", "Co", "Co", "Co", "Co", "Co", "Co", "Co", "Co", "Co", "Co", "Co", "Co", "Co", "Co", "Co", "Co", "Co", "Co", "Co", "Co", "Co", "Co", "Co", "Co", "Co", "Co", "Co", "Co", "Co", "Co", "Co", "Co", "Co", "Co", "Co", "Co", "Co", "Co", "Co", "Co", "Co", "Co", "Co", "Co", "Co", "Co", "Co", "Co", "Co", "Co", "Co", "Co", "Co", "Co", "Co", "Co"], "cell": [[3.5138, 5.555806, 0.0], [-7.0276, 5.555806, 0.0], [0.0, 1.111161, 18.178242]], "positions": [[-2.636704, 10.810594, 14.196378], [-0.879789, 6.961, 14.578898], [-2.636742, 8.63243, 15.111154], [-4.393464, 4.709042, 15.663759], [-6.150515, 6.427801, 16.287619], [-0.879741, 8.071929, 16.793511], [-2.636578, 9.732866, 17.362056], [-4.393451, 5.840292, 17.896879], [-2.637217, 6.413641, 0.308053], [-0.88029, 8.076872, 0.842876], [-2.637127, 9.737809, 1.411421], [-0.880153, 5.826131, 1.917313], [-2.637203, 7.544891, 2.541173], [-0.880126, 9.177308, 3.093778], [-6.150879, 5.292933, 3.626034], [-0.880163, 6.999144, 4.008554], [-2.636998, 7.456499, 13.091003], [-0.879883, 9.191153, 13.092301], [-2.636728, 10.813626, 11.986656], [-0.880039, 6.962441, 11.600728], [-2.63668, 8.631593, 11.071899], [-4.393859, 4.705992, 10.527777], [-2.637061, 6.431985, 9.886999], [-0.880114, 8.075699, 9.394376], [-2.636754, 9.734039, 8.810556], [-4.393606, 5.821948, 8.317933], [-2.636809, 7.547941, 7.677155], [-0.880188, 9.178145, 7.133033], [-6.150629, 5.291491, 6.604204], [-0.88014, 6.996112, 6.218275], [-2.636985, 8.618585, 5.112631], [-4.39367, 4.797433, 5.113929], [0.877096, 5.254789, 14.196378], [-4.393589, 6.961, 14.578898], [0.877058, 3.076624, 15.111154], [-4.393464, 10.264847, 15.663759], [0.877085, 6.427801, 16.287619], [-4.393541, 8.071929, 16.793511], [0.877222, 4.177061, 17.362056], [2.634149, 5.840292, 17.896879], [-6.151017, 6.413641, 0.308053], [-4.39409, 8.076872, 0.842876], [0.876673, 4.182003, 1.411421], [-4.393953, 5.826131, 1.917313], [0.876597, 1.989085, 2.541173], [-4.393926, 9.177308, 3.093778], [0.876721, 5.292933, 3.626034], [-4.393963, 6.999144, 4.008554], [-6.150798, 7.456499, 13.091003], [-4.393683, 9.191153, 13.092301], [0.877072, 5.257821, 11.986656], [-4.393839, 6.962441, 11.600728], [0.87712, 3.075787, 11.071899], [-4.393859, 10.261798, 10.527777], [-6.150861, 6.431985, 9.886999], [-4.393914, 8.075699, 9.394376], [0.877046, 4.178233, 8.810556], [2.633994, 5.821948, 8.317933], [0.876991, 1.992135, 7.677155], [-4.393988, 9.178145, 7.133033], [0.876971, 5.291491, 6.604204], [-4.39394, 6.996112, 6.218275], [0.876815, 3.062779, 5.112631], [2.63393, 4.797433, 5.113929], [-2.636704, 5.254789, 14.196378], [2.634011, 6.961, 14.578898], [-2.636742, 3.076624, 15.111154], [-0.879664, 4.709042, 15.663759], [-2.636715, 6.427801, 16.287619], [-0.879741, 2.516124, 16.793511], [-2.636578, 4.177061, 17.362056], [-0.879651, 5.840292, 17.896879], [0.876583, 6.413641, 0.308053], [-0.88029, 2.521066, 0.842876], [-2.637127, 4.182003, 1.411421], [2.633647, 5.826131, 1.917313], [0.876597, 7.544891, 2.541173], [-0.880126, 3.621503, 3.093778], [-2.637079, 5.292933, 3.626034], [-0.880163, 1.443338, 4.008554], [0.876802, 7.456499, 13.091003], [-0.879883, 3.635347, 13.092301], [-2.636728, 5.257821, 11.986656], [2.633761, 6.962441, 11.600728], [-2.63668, 3.075787, 11.071899], [-0.880059, 4.705992, 10.527777], [0.876739, 6.431985, 9.886999], [-0.880114, 2.519893, 9.394376], [-2.636754, 4.178233, 8.810556], [-0.879806, 5.821948, 8.317933], [0.876991, 7.547941, 7.677155], [-0.880188, 3.62234, 7.133033], [-2.636829, 5.291491, 6.604204], [-0.88014, 1.440306, 6.218275], [-2.636985, 3.062779, 5.112631], [-0.87987, 4.797433, 5.113929]]}, "relaxed_by_dft_angstrom": {"symbols": ["Co", "Co", "Co", "Co", "Co", "Co", "Co", "Co", "Co", "Co", "Co", "Co", "Co", "Co", "Co", "Co", "Co", "Co", "Co", "Co", "Co", "Co", "Co", "Co", "Co", "Co", "Co", "Co", "Co", "Co", "Co", "Co", "Co", "Co", "Co", "Co", "Co", "Co", "Co", "Co", "Co", "Co", "Co", "Co", "Co", "Co", "Co", "Co", "Co", "Co", "Co", "Co", "Co", "Co", "Co", "Co", "Co", "Co", "Co", "Co", "Co", "Co", "Co", "Co", "Co", "Co", "Co", "Co", "Co", "Co", "Co", "Co", "Co", "Co", "Co", "Co", "Co", "Co", "Co", "Co", "Co", "Co", "Co", "Co", "Co", "Co", "Co", "Co", "Co", "Co", "Co", "Co", "Co", "Co", "Co", "Co"], "cell": [[3.5138, 5.555806, 0.0], [-7.0276, 5.555806, 0.0], [0.0, 1.111161, 18.178242]], "positions": [[-2.636446, 10.809522, 14.195969], [-0.879503, 6.940236, 14.581838], [-2.636291, 8.62345, 15.123669], [-4.393398, 4.700156, 15.673595], [-6.150312, 6.422511, 16.290955], [-0.879608, 8.066246, 16.784538], [-2.636683, 9.733011, 17.356532], [-4.393758, 5.841734, 17.901857], [-2.63691, 6.412199, 0.303075], [-0.880185, 8.076727, 0.8484], [-2.63726, 9.743492, 1.420394], [-0.880355, 5.831422, 1.913977], [-2.63727, 7.553777, 2.531337], [-0.880577, 9.186288, 3.081263], [-6.151165, 5.313697, 3.623094], [-0.880422, 7.000217, 4.008963], [-2.636435, 7.434305, 13.09108], [-0.879287, 9.23445, 13.08801], [-2.636367, 10.818494, 11.985196], [-0.879501, 6.948737, 11.59576], [-2.636293, 8.628003, 11.05985], [-4.393476, 4.69969, 10.51775], [-2.636699, 6.430099, 9.886192], [-0.87992, 8.073597, 9.393431], [-2.636948, 9.736141, 8.811501], [-4.393969, 5.823833, 8.31874], [-2.637192, 7.554242, 7.687182], [-0.880575, 9.181736, 7.145081], [-6.151167, 5.305195, 6.609172], [-0.8805, 6.991244, 6.219736], [-2.637581, 8.575288, 5.116922], [-4.394232, 4.819628, 5.113852], [0.877354, 5.253716, 14.195969], [-4.393303, 6.940236, 14.581838], [0.877509, 3.067644, 15.123669], [-4.393398, 10.255962, 15.673595], [0.877288, 6.422511, 16.290955], [-4.393408, 8.066246, 16.784538], [0.877117, 4.177205, 17.356532], [2.633842, 5.841734, 17.901857], [-6.15071, 6.412199, 0.303075], [-4.393985, 8.076727, 0.8484], [0.87654, 4.187686, 1.420394], [-4.394155, 5.831422, 1.913977], [0.87653, 1.997971, 2.531337], [-4.394377, 9.186288, 3.081263], [0.876435, 5.313697, 3.623094], [-4.394222, 7.000217, 4.008963], [-6.150235, 7.434305, 13.09108], [-4.393087, 9.23445, 13.08801], [0.877433, 5.262688, 11.985196], [-4.393301, 6.948737, 11.59576], [0.877507, 3.072197, 11.05985], [-4.393476, 10.255496, 10.51775], [-6.150499, 6.430099, 9.886192], [-4.39372, 8.073597, 9.393431], [0.876852, 4.180335, 8.811501], [2.633631, 5.823833, 8.31874], [0.876608, 1.998436, 7.687182], [-4.394375, 9.181736, 7.145081], [0.876433, 5.305195, 6.609172], [-4.3943, 6.991244, 6.219736], [0.876219, 3.019482, 5.116922], [2.633368, 4.819628, 5.113852], [-2.636446, 5.253716, 14.195969], [2.634297, 6.940236, 14.581838], [-2.636291, 3.067644, 15.123669], [-0.879598, 4.700156, 15.673595], [-2.636512, 6.422511, 16.290955], [-0.879608, 2.51044, 16.784538], [-2.636683, 4.177205, 17.356532], [-0.879958, 5.841734, 17.901857], [0.87689, 6.412199, 0.303075], [-0.880185, 2.520921, 0.8484], [-2.63726, 4.187686, 1.420394], [2.633445, 5.831422, 1.913977], [0.87653, 7.553777, 2.531337], [-0.880577, 3.630482, 3.081263], [-2.637365, 5.313697, 3.623094], [-0.880422, 1.444411, 4.008963], [0.877365, 7.434305, 13.09108], [-0.879287, 3.678644, 13.08801], [-2.636367, 5.262688, 11.985196], [2.634299, 6.948737, 11.59576], [-2.636293, 3.072197, 11.05985], [-0.879676, 4.69969, 10.51775], [0.877101, 6.430099, 9.886192], [-0.87992, 2.517791, 9.393431], [-2.636948, 4.180335, 8.811501], [-0.880169, 5.823833, 8.31874], [0.876608, 7.554242, 7.687182], [-0.880575, 3.62593, 7.145081], [-2.637367, 5.305195, 6.609172], [-0.8805, 1.435438, 6.219736], [-2.637581, 3.019482, 5.116922], [-0.880432, 4.819628, 5.113852]]}}, {"cell": "Σ5(310) tilt boundary with one As", "site": "in place of one Co, 0.0 Å from site 3, with like sites only 2.21 Å apart, 10 neighbours at 2.26–2.70 Å and the next at 3.35", "energy_from_the_grain_eV": -0.836, "dft_version": "0.2.0", "k_mesh": [5, 4, 2], "energy_eV": -492351.88415515627, "stress_GPa": [[-0.5987, 0.036, -0.0133], [0.036, 0.4445, -0.1419], [-0.0133, -0.1419, -0.2654]], "total_site_moment_bohr_magnetons": 184.88, "start_made_by": "relaxation in the learned potential PET-OMat", "start_angstrom": {"symbols": ["Co", "Co", "Co", "Co", "Co", "Co", "Co", "Co", "Co", "Co", "Co", "Co", "Co", "Co", "Co", "Co", "Co", "Co", "Co", "Co", "Co", "Co", "Co", "Co", "Co", "Co", "Co", "Co", "Co", "Co", "Co", "Co", "Co", "Co", "Co", "Co", "Co", "Co", "Co", "Co", "Co", "Co", "Co", "Co", "Co", "Co", "Co", "Co", "Co", "Co", "Co", "Co", "Co", "Co", "Co", "Co", "Co", "Co", "Co", "Co", "Co", "Co", "Co", "Co", "As", "Co", "Co", "Co", "Co", "Co", "Co", "Co", "Co", "Co", "Co", "Co", "Co", "Co", "Co", "Co", "Co", "Co", "Co", "Co", "Co", "Co", "Co", "Co", "Co", "Co", "Co", "Co", "Co", "Co", "Co", "Co"], "cell": [[3.5138, 5.555806, 0.0], [-7.0276, 5.555806, 0.0], [0.0, 1.111161, 18.178242]], "positions": [[-2.642507, 10.820298, 14.1958], [-0.851441, 6.980965, 14.598097], [-2.633501, 8.643001, 15.126261], [-4.426324, 4.70872, 15.726646], [-6.157793, 6.427178, 16.307448], [-0.876441, 8.073236, 16.798196], [-2.633449, 9.737059, 17.361986], [-4.397681, 5.850309, 17.916828], [-2.637735, 6.414101, 0.308468], [-0.882469, 8.082783, 0.860619], [-2.637991, 9.748323, 1.43006], [-0.880043, 5.840143, 1.925264], [-2.636858, 7.564009, 2.546551], [-0.878384, 9.193675, 3.0883], [-6.1514, 5.320389, 3.629091], [-0.876407, 7.008227, 4.014582], [-2.648781, 7.421681, 13.092734], [-0.913411, 9.184855, 13.045891], [-2.624146, 10.821693, 11.982792], [-0.876953, 6.955627, 11.573726], [-2.632979, 8.62773, 11.069706], [-4.384051, 4.699592, 10.515448], [-2.634948, 6.425767, 9.887636], [-0.881809, 8.076105, 9.388681], [-2.634943, 9.737892, 8.8129], [-4.391639, 5.826121, 8.317387], [-2.635136, 7.559339, 7.683355], [-0.878873, 9.185814, 7.144397], [-6.150428, 5.30888, 6.612526], [-0.877224, 6.995042, 6.222666], [-2.636701, 8.579848, 5.119868], [-4.3948, 4.826239, 5.117385], [0.889716, 5.259507, 14.198122], [-4.428463, 6.98705, 14.611175], [0.878634, 3.069374, 15.120757], [-4.392405, 10.260939, 15.682454], [0.886047, 6.432934, 16.299703], [-4.397652, 8.077361, 16.801597], [0.87232, 4.180662, 17.360962], [2.632684, 5.841663, 17.916112], [-6.151778, 6.418893, 0.317231], [-4.392738, 8.080173, 0.867782], [0.878615, 4.192781, 1.429326], [-4.392874, 5.838544, 1.926218], [0.876072, 2.005546, 2.540333], [-4.394736, 9.193637, 3.089397], [0.876824, 5.321477, 3.629414], [-4.395731, 7.007527, 4.015365], [-6.139598, 7.433937, 13.07802], [-4.385199, 9.238968, 13.083518], [0.871637, 5.26181, 11.98467], [-4.397033, 6.963042, 11.560792], [0.872382, 3.07708, 11.048399], [-4.390996, 10.253457, 10.520776], [-6.150895, 6.429743, 9.879779], [-4.388858, 8.078993, 9.384299], [0.877759, 4.183392, 8.81085], [2.634249, 5.823752, 8.319228], [0.877917, 2.002992, 7.687202], [-4.392583, 9.186159, 7.143288], [0.876729, 5.309179, 6.610712], [-4.393656, 6.99505, 6.223719], [0.87761, 3.025117, 5.121207], [2.634143, 4.827595, 5.11764], [-2.641304, 5.232464, 14.228108], [2.64221, 6.946226, 14.58283], [-2.634939, 3.027534, 15.16052], [-0.845855, 4.71318, 15.724597], [-2.635981, 6.448463, 16.334764], [-0.876289, 2.517788, 16.792151], [-2.634699, 4.183448, 17.384723], [-0.873614, 5.849885, 17.916503], [0.88087, 6.418219, 0.314658], [-0.877726, 2.527695, 0.858517], [-2.636105, 4.195853, 1.431244], [2.633991, 5.837604, 1.924283], [0.878348, 7.56179, 2.53759], [-0.879611, 3.638303, 3.087697], [-2.636523, 5.323003, 3.632046], [-0.880266, 1.452576, 4.01541], [0.88172, 7.426071, 13.08185], [-0.846951, 3.634774, 13.05102], [-2.638004, 5.268259, 11.981247], [2.637825, 6.941332, 11.588975], [-2.630252, 3.070711, 11.054079], [-0.88789, 4.702448, 10.51523], [0.879221, 6.429394, 9.884765], [-0.879163, 2.51846, 9.389869], [-2.63596, 4.181011, 8.808856], [-0.879799, 5.826116, 8.317071], [0.877481, 7.556764, 7.687957], [-0.87942, 3.629708, 7.14527], [-2.636655, 5.310259, 6.609374], [-0.878901, 1.439075, 6.224375], [-2.636483, 3.025621, 5.121168], [-0.879218, 4.825801, 5.117428]]}, "relaxed_by_dft_angstrom": {"symbols": ["Co", "Co", "Co", "Co", "Co", "Co", "Co", "Co", "Co", "Co", "Co", "Co", "Co", "Co", "Co", "Co", "Co", "Co", "Co", "Co", "Co", "Co", "Co", "Co", "Co", "Co", "Co", "Co", "Co", "Co", "Co", "Co", "Co", "Co", "Co", "Co", "Co", "Co", "Co", "Co", "Co", "Co", "Co", "Co", "Co", "Co", "Co", "Co", "Co", "Co", "Co", "Co", "Co", "Co", "Co", "Co", "Co", "Co", "Co", "Co", "Co", "Co", "Co", "Co", "As", "Co", "Co", "Co", "Co", "Co", "Co", "Co", "Co", "Co", "Co", "Co", "Co", "Co", "Co", "Co", "Co", "Co", "Co", "Co", "Co", "Co", "Co", "Co", "Co", "Co", "Co", "Co", "Co", "Co", "Co", "Co"], "cell": [[3.5138, 5.555806, 0.0], [-7.0276, 5.555806, 0.0], [0.0, 1.111161, 18.178242]], "positions": [[-2.637659, 10.820924, 14.201659], [-0.849763, 7.00237, 14.608146], [-2.634926, 8.649257, 15.124403], [-4.42066, 4.715495, 15.724658], [-6.158588, 6.433633, 16.309052], [-0.873923, 8.078322, 16.808271], [-2.63396, 9.737885, 17.363696], [-4.397997, 5.85267, 17.916901], [-2.639087, 6.417742, 0.310356], [-0.882676, 8.086475, 0.863932], [-2.638193, 9.749828, 1.434431], [-0.879047, 5.842581, 1.926681], [-2.637988, 7.563702, 2.546322], [-0.880207, 9.195516, 3.090876], [-6.15095, 5.320603, 3.630721], [-0.876896, 7.011093, 4.015334], [-2.655153, 7.396631, 13.10164], [-0.954484, 9.178363, 13.018632], [-2.641657, 10.814651, 11.977686], [-0.874182, 6.956256, 11.578833], [-2.644023, 8.61407, 11.071361], [-4.403139, 4.69173, 10.515572], [-2.636962, 6.421852, 9.887197], [-0.887447, 8.069464, 9.387608], [-2.638507, 9.730951, 8.808161], [-4.393797, 5.819959, 8.315648], [-2.637109, 7.552707, 7.68509], [-0.88082, 9.183258, 7.144576], [-6.149915, 5.30441, 6.610555], [-0.879687, 6.994898, 6.223427], [-2.637083, 8.578122, 5.117316], [-4.39425, 4.826926, 5.118255], [0.88691, 5.278086, 14.203463], [-4.427221, 6.996782, 14.627043], [0.878137, 3.080458, 15.117505], [-4.392035, 10.263612, 15.683972], [0.888388, 6.436071, 16.307544], [-4.402094, 8.083748, 16.807267], [0.873436, 4.186051, 17.363789], [2.63568, 5.847038, 17.917111], [-6.15025, 6.422276, 0.319167], [-4.393186, 8.085996, 0.868739], [0.879246, 4.194745, 1.432668], [-4.394233, 5.841451, 1.926461], [0.877643, 2.007605, 2.54553], [-4.394578, 9.194324, 3.093078], [0.877279, 5.322541, 3.630346], [-4.3948, 7.007604, 4.01746], [-6.137266, 7.41435, 13.080698], [-4.390986, 9.237193, 13.08607], [0.884879, 5.271925, 11.98469], [-4.400977, 6.952344, 11.564775], [0.881031, 3.072622, 11.050797], [-4.393312, 10.255417, 10.503891], [-6.151282, 6.425489, 9.875378], [-4.391341, 8.072536, 9.383932], [0.879653, 4.177919, 8.802425], [2.635407, 5.821867, 8.312046], [0.878005, 1.997985, 7.683172], [-4.392755, 9.18306, 7.137954], [0.87644, 5.307072, 6.609718], [-4.393723, 6.993127, 6.224872], [0.876881, 3.026258, 5.120265], [2.634011, 4.83263, 5.117539], [-2.641684, 5.2181, 14.212536], [2.641439, 6.949995, 14.587681], [-2.630313, 3.027727, 15.174139], [-0.849029, 4.728752, 15.720286], [-2.635748, 6.451525, 16.32715], [-0.872891, 2.526057, 16.798052], [-2.632954, 4.186981, 17.394702], [-0.874762, 5.854116, 17.918215], [0.881632, 6.420373, 0.318069], [-0.875174, 2.531474, 0.86297], [-2.636131, 4.198798, 1.433071], [2.634931, 5.838843, 1.926393], [0.878576, 7.565899, 2.541511], [-0.878464, 3.640324, 3.091529], [-2.636403, 5.322882, 3.631649], [-0.8811, 1.455057, 4.014804], [0.887405, 7.449005, 13.083588], [-0.797542, 3.630599, 13.043518], [-2.637229, 5.233897, 11.95603], [2.639505, 6.946227, 11.583787], [-2.63127, 3.058668, 11.04734], [-0.868698, 4.700444, 10.515916], [0.880163, 6.426028, 9.877881], [-0.873224, 2.516074, 9.384977], [-2.636501, 4.17683, 8.806862], [-0.879932, 5.821306, 8.315221], [0.876928, 7.553597, 7.685998], [-0.880179, 3.62873, 7.143167], [-2.636607, 5.304882, 6.610751], [-0.880094, 1.44155, 6.222488], [-2.636692, 3.026466, 5.12187], [-0.879257, 4.829079, 5.11701]]}}, {"cell": "Σ5(310) tilt boundary with one As", "site": "in place of one Co, 0.0 Å from site 1, 10 neighbours at 2.39–2.57 Å and the next at 3.39", "energy_from_the_grain_eV": -0.768, "dft_version": "0.2.0", "k_mesh": [5, 4, 2], "energy_eV": -492351.8189406381, "stress_GPa": [[-0.4777, 0.0423, -0.0162], [0.0423, 0.6009, -0.0292], [-0.0162, -0.0292, -0.1486]], "total_site_moment_bohr_magnetons": 184.77, "start_made_by": "relaxation in the learned potential PET-OMat", "start_angstrom": {"symbols": ["Co", "Co", "Co", "Co", "Co", "Co", "Co", "Co", "Co", "Co", "Co", "Co", "Co", "Co", "Co", "Co", "Co", "Co", "Co", "Co", "Co", "Co", "Co", "Co", "Co", "Co", "Co", "Co", "Co", "Co", "Co", "Co", "Co", "Co", "Co", "Co", "Co", "Co", "Co", "Co", "Co", "Co", "Co", "Co", "Co", "Co", "Co", "Co", "Co", "Co", "Co", "Co", "Co", "Co", "Co", "Co", "Co", "Co", "Co", "Co", "Co", "Co", "Co", "Co", "Co", "Co", "Co", "Co", "Co", "Co", "Co", "Co", "Co", "Co", "Co", "Co", "Co", "Co", "Co", "Co", "As", "Co", "Co", "Co", "Co", "Co", "Co", "Co", "Co", "Co", "Co", "Co", "Co", "Co", "Co", "Co"], "cell": [[3.5138, 5.555806, 0.0], [-7.0276, 5.555806, 0.0], [0.0, 1.111161, 18.178242]], "positions": [[-2.639814, 10.813853, 14.202338], [-0.893496, 6.927067, 14.61663], [-2.636463, 8.626337, 15.131219], [-4.399696, 4.708472, 15.684974], [-6.15589, 6.427117, 16.295019], [-0.880926, 8.067421, 16.792884], [-2.635391, 9.734705, 17.368607], [-4.391513, 5.841637, 17.915105], [-2.63789, 6.411711, 0.311119], [-0.878906, 8.078433, 0.857777], [-2.635051, 9.745092, 1.428092], [-0.880197, 5.833321, 1.921377], [-2.636489, 7.555949, 2.537241], [-0.880356, 9.188626, 3.087536], [-6.151436, 5.3177, 3.628086], [-0.879782, 7.003218, 4.014053], [-2.634242, 7.432523, 13.095403], [-0.947087, 9.302406, 13.092797], [-2.639533, 10.823582, 11.989234], [-0.892993, 6.936162, 11.569129], [-2.636276, 8.631967, 11.062188], [-4.399296, 4.708997, 10.517663], [-2.630062, 6.43549, 9.897451], [-0.881725, 8.07682, 9.394435], [-2.634322, 9.740249, 8.810432], [-4.391362, 5.826266, 8.31612], [-2.637473, 7.556396, 7.689423], [-0.878412, 9.184826, 7.145659], [-6.149168, 5.309101, 6.610621], [-0.879314, 6.994128, 6.22347], [-2.636524, 8.578249, 5.12041], [-4.395045, 4.823001, 5.116286], [0.890303, 5.239871, 14.209767], [-4.395155, 6.944122, 14.584939], [0.884439, 3.083332, 15.124907], [-4.385499, 10.258262, 15.690661], [0.877895, 6.407919, 16.319669], [-4.391872, 8.061882, 16.792308], [0.878168, 4.173987, 17.36797], [2.637261, 5.843337, 17.915114], [-6.147595, 6.41187, 0.313166], [-4.392549, 8.077718, 0.856586], [0.877594, 4.189983, 1.426026], [-4.393161, 5.83367, 1.921781], [0.877221, 2.001548, 2.537061], [-4.393225, 9.189593, 3.086846], [0.877248, 5.317191, 3.627519], [-4.393419, 7.003903, 4.013323], [-6.153559, 7.436703, 13.09528], [-4.382796, 9.227271, 13.093232], [0.891132, 5.248237, 11.981722], [-4.39497, 6.95315, 11.601961], [0.885359, 3.088768, 11.067641], [-4.384969, 10.259622, 10.510596], [-6.155154, 6.436855, 9.892073], [-4.391745, 8.072102, 9.3956], [0.879249, 4.180245, 8.810439], [2.638703, 5.827263, 8.315918], [0.880297, 2.001179, 7.686946], [-4.391428, 9.185007, 7.147008], [0.87693, 5.309125, 6.612914], [-4.391929, 6.995134, 6.222259], [0.877491, 3.022746, 5.120413], [2.633587, 4.824123, 5.117691], [-2.642525, 5.255602, 14.201187], [2.651701, 6.937707, 14.624129], [-2.640075, 3.079639, 15.186013], [-0.87839, 4.70143, 15.679626], [-2.629365, 6.426253, 16.290151], [-0.877868, 2.51174, 16.795478], [-2.63785, 4.17739, 17.358983], [-0.884003, 5.841646, 17.91344], [0.877188, 6.415726, 0.313829], [-0.881271, 2.523652, 0.857996], [-2.637667, 4.190942, 1.432595], [2.634652, 5.834305, 1.921964], [0.877013, 7.556905, 2.539029], [-0.878826, 3.633569, 3.086791], [-2.636882, 5.316763, 3.629766], [-0.878952, 1.448398, 4.013853], [0.880824, 7.480944, 13.09332], [-0.822676, 3.748706, 13.092254], [-2.640754, 5.26461, 11.990252], [2.651695, 6.947669, 11.561439], [-2.639743, 3.085247, 11.005894], [-0.877739, 4.702684, 10.520825], [0.878553, 6.418318, 9.868366], [-0.876627, 2.522143, 9.391582], [-2.637671, 4.182633, 8.818549], [-0.88439, 5.825443, 8.317885], [0.877443, 7.559631, 7.68694], [-0.880801, 3.630367, 7.14563], [-2.638083, 5.310571, 6.605123], [-0.878505, 1.439822, 6.222838], [-2.636729, 3.022586, 5.120716], [-0.878416, 4.823215, 5.11696]]}, "relaxed_by_dft_angstrom": {"symbols": ["Co", "Co", "Co", "Co", "Co", "Co", "Co", "Co", "Co", "Co", "Co", "Co", "Co", "Co", "Co", "Co", "Co", "Co", "Co", "Co", "Co", "Co", "Co", "Co", "Co", "Co", "Co", "Co", "Co", "Co", "Co", "Co", "Co", "Co", "Co", "Co", "Co", "Co", "Co", "Co", "Co", "Co", "Co", "Co", "Co", "Co", "Co", "Co", "Co", "Co", "Co", "Co", "Co", "Co", "Co", "Co", "Co", "Co", "Co", "Co", "Co", "Co", "Co", "Co", "Co", "Co", "Co", "Co", "Co", "Co", "Co", "Co", "Co", "Co", "Co", "Co", "Co", "Co", "Co", "Co", "As", "Co", "Co", "Co", "Co", "Co", "Co", "Co", "Co", "Co", "Co", "Co", "Co", "Co", "Co", "Co"], "cell": [[3.5138, 5.555806, 0.0], [-7.0276, 5.555806, 0.0], [0.0, 1.111161, 18.178242]], "positions": [[-2.628028, 10.824722, 14.204023], [-0.904743, 6.924217, 14.630183], [-2.637256, 8.632518, 15.127775], [-4.396879, 4.705143, 15.692842], [-6.152208, 6.430797, 16.302369], [-0.883441, 8.067478, 16.798595], [-2.635236, 9.73409, 17.3709], [-4.393447, 5.842196, 17.914525], [-2.638257, 6.413115, 0.315333], [-0.879875, 8.078562, 0.86033], [-2.634908, 9.746662, 1.430978], [-0.880173, 5.833811, 1.921147], [-2.636166, 7.556693, 2.540436], [-0.880732, 9.1888, 3.08916], [-6.150959, 5.316995, 3.630317], [-0.881413, 7.002587, 4.015118], [-2.65421, 7.419517, 13.095721], [-0.950429, 9.272472, 13.097239], [-2.629877, 10.832696, 11.9868], [-0.905751, 6.930954, 11.558379], [-2.638233, 8.635829, 11.065557], [-4.397911, 4.703239, 10.510416], [-2.634712, 6.432577, 9.886298], [-0.886316, 8.074922, 9.388739], [-2.635592, 9.737866, 8.806773], [-4.393589, 5.82451, 8.314516], [-2.637839, 7.55492, 7.683298], [-0.881139, 9.185728, 7.141526], [-6.14873, 5.309593, 6.607734], [-0.878387, 6.997006, 6.223994], [-2.636959, 8.579953, 5.116109], [-4.392862, 4.827053, 5.115192], [0.886786, 5.242867, 14.211148], [-4.392909, 6.950884, 14.603596], [0.886342, 3.08867, 15.12683], [-4.382628, 10.265415, 15.688624], [0.878843, 6.407169, 16.318364], [-4.390533, 8.069755, 16.799098], [0.880054, 4.176699, 17.370998], [2.63907, 5.843726, 17.917425], [-6.147079, 6.41485, 0.316319], [-4.391808, 8.079026, 0.861591], [0.877718, 4.189664, 1.42953], [-4.392797, 5.83392, 1.923817], [0.878097, 2.001513, 2.540494], [-4.393588, 9.190351, 3.089509], [0.877286, 5.317269, 3.626816], [-4.392794, 7.004574, 4.013383], [-6.127232, 7.445901, 13.095997], [-4.364995, 9.24509, 13.091583], [0.887321, 5.251659, 11.977429], [-4.393131, 6.956841, 11.584625], [0.887095, 3.092778, 11.067685], [-4.382415, 10.264516, 10.510222], [-6.151256, 6.438703, 9.884015], [-4.390632, 8.076499, 9.38838], [0.880534, 4.181225, 8.80808], [2.63973, 5.825471, 8.312101], [0.879372, 2.00334, 7.680928], [-4.391407, 9.185361, 7.140588], [0.876911, 5.307581, 6.611837], [-4.392405, 6.996706, 6.221233], [0.876887, 3.023809, 5.116904], [2.632613, 4.828361, 5.117086], [-2.649982, 5.255765, 14.203885], [2.662493, 6.939272, 14.632249], [-2.640412, 3.075921, 15.174295], [-0.882982, 4.702318, 15.684597], [-2.633651, 6.425676, 16.301213], [-0.875507, 2.513721, 16.800065], [-2.637678, 4.173848, 17.366599], [-0.882751, 5.839728, 17.914882], [0.877365, 6.414201, 0.315062], [-0.879594, 2.523406, 0.861021], [-2.638104, 4.189428, 1.429424], [2.634495, 5.835313, 1.923011], [0.876332, 7.558097, 2.541759], [-0.878751, 3.634335, 3.089106], [-2.636001, 5.315231, 3.628545], [-0.879052, 1.44935, 4.012592], [0.878026, 7.459911, 13.093802], [-0.836616, 3.723552, 13.096271], [-2.649431, 5.263443, 11.988786], [2.663432, 6.94639, 11.55551], [-2.640617, 3.080467, 11.016104], [-0.883323, 4.700857, 10.516805], [0.878416, 6.416947, 9.86756], [-0.873561, 2.521901, 9.387537], [-2.639022, 4.177352, 8.813085], [-0.884089, 5.820553, 8.315115], [0.877051, 7.559444, 7.684384], [-0.880378, 3.629975, 7.142226], [-2.637608, 5.305902, 6.610428], [-0.882322, 1.442607, 6.221468], [-2.637173, 3.023958, 5.112868], [-0.878812, 4.82651, 5.116701]]}}, {"cell": "Σ5(310) tilt boundary with one As", "site": "in place of one Co, 0.1 Å from site 5, 10 neighbours at 2.37–2.53 Å and the next at 2.97", "energy_from_the_grain_eV": -0.407, "dft_version": "0.2.0", "k_mesh": [5, 4, 2], "energy_eV": -492351.45573188213, "stress_GPa": [[-0.2681, 0.0312, -0.0049], [0.0312, 0.4802, 0.2713], [-0.0049, 0.2713, -0.2587]], "total_site_moment_bohr_magnetons": 184.87, "start_made_by": "relaxation in the learned potential PET-OMat", "start_angstrom": {"symbols": ["Co", "Co", "Co", "Co", "Co", "Co", "Co", "Co", "Co", "Co", "Co", "Co", "Co", "Co", "Co", "Co", "Co", "Co", "Co", "Co", "Co", "Co", "Co", "Co", "Co", "Co", "Co", "Co", "Co", "Co", "Co", "Co", "Co", "As", "Co", "Co", "Co", "Co", "Co", "Co", "Co", "Co", "Co", "Co", "Co", "Co", "Co", "Co", "Co", "Co", "Co", "Co", "Co", "Co", "Co", "Co", "Co", "Co", "Co", "Co", "Co", "Co", "Co", "Co", "Co", "Co", "Co", "Co", "Co", "Co", "Co", "Co", "Co", "Co", "Co", "Co", "Co", "Co", "Co", "Co", "Co", "Co", "Co", "Co", "Co", "Co", "Co", "Co", "Co", "Co", "Co", "Co", "Co", "Co", "Co", "Co"], "cell": [[3.5138, 5.555806, 0.0], [-7.0276, 5.555806, 0.0], [0.0, 1.111161, 18.178242]], "positions": [[-2.654116, 10.791458, 14.179465], [-0.905509, 6.938307, 14.549449], [-2.617986, 8.642011, 15.152688], [-4.390125, 4.621056, 15.695116], [-6.21117, 6.380916, 16.346145], [-0.873244, 8.052257, 16.793339], [-2.637528, 9.717546, 17.382078], [-4.39048, 5.826036, 17.915374], [-2.627742, 6.403425, 0.324863], [-0.874486, 8.06867, 0.858759], [-2.637534, 9.736943, 1.431188], [-0.875725, 5.825433, 1.926968], [-2.635927, 7.553288, 2.541108], [-0.878181, 9.186535, 3.088437], [-6.147228, 5.312006, 3.627498], [-0.881366, 7.002268, 4.014518], [-2.782495, 7.445908, 13.106846], [-0.917928, 9.18959, 13.081696], [-2.574407, 10.851364, 11.962281], [-0.938715, 6.968404, 11.648871], [-2.622813, 8.650543, 11.052779], [-4.377045, 4.704797, 10.48047], [-2.616603, 6.448512, 9.864848], [-0.873195, 8.080805, 9.398824], [-2.634954, 9.756156, 8.804285], [-4.390002, 5.848648, 8.312872], [-2.63013, 7.574603, 7.679198], [-0.874651, 9.197569, 7.151038], [-6.148763, 5.324041, 6.606465], [-0.872767, 7.006638, 6.221114], [-2.635458, 8.58334, 5.118506], [-4.391287, 4.826562, 5.118865], [0.869953, 5.258109, 14.188946], [-4.391558, 6.869045, 14.745746], [0.845464, 3.091472, 15.154822], [-4.402966, 10.261672, 15.690356], [0.875908, 6.413091, 16.281757], [-4.397088, 8.082051, 16.856609], [0.870829, 4.170881, 17.383142], [2.622816, 5.826868, 17.919445], [-6.15948, 6.40408, 0.325026], [-4.396876, 8.065477, 0.862887], [0.876546, 4.176583, 1.447086], [-4.393339, 5.825033, 1.919003], [0.877339, 1.993559, 2.54493], [-4.393102, 9.184918, 3.096657], [0.873852, 5.314593, 3.635229], [-4.391101, 6.998185, 4.012646], [-5.998245, 7.468843, 13.108018], [-4.368223, 9.451022, 12.96345], [0.848267, 5.284613, 11.972199], [-4.385744, 6.981276, 11.44788], [0.865569, 3.09013, 11.055061], [-4.385918, 10.287953, 10.516577], [-6.168372, 6.450037, 9.858562], [-4.391684, 8.116587, 9.35754], [0.87331, 4.200774, 8.815944], [2.620896, 5.838192, 8.310844], [0.872217, 2.021169, 7.678398], [-4.39388, 9.200555, 7.132943], [0.874124, 5.315557, 6.602179], [-4.392399, 7.007848, 6.220118], [0.877044, 3.026538, 5.117267], [2.636677, 4.831848, 5.113324], [-2.605771, 5.210701, 14.187031], [2.659058, 6.931814, 14.537941], [-2.624065, 3.041071, 15.127138], [-0.868872, 4.683433, 15.682786], [-2.573, 6.385285, 16.34564], [-0.881965, 2.493693, 16.792794], [-2.628584, 4.159234, 17.370073], [-0.87146, 5.825777, 17.921184], [0.877641, 6.395741, 0.315975], [-0.882101, 2.509103, 0.864461], [-2.634886, 4.180762, 1.428225], [2.629499, 5.821874, 1.93031], [0.875851, 7.549759, 2.540213], [-0.881893, 3.629908, 3.09184], [-2.637684, 5.313451, 3.624874], [-0.880226, 1.446872, 4.013251], [0.872236, 7.440794, 13.088237], [-0.861276, 3.662589, 13.095019], [-2.660339, 5.268738, 11.979526], [2.687845, 6.954368, 11.667324], [-2.634536, 3.071206, 11.069644], [-0.898482, 4.71982, 10.514816], [0.879252, 6.45154, 9.907564], [-0.88467, 2.528787, 9.409671], [-2.630619, 4.194684, 8.803893], [-0.86737, 5.838666, 8.31413], [0.878704, 7.566737, 7.691899], [-0.881577, 3.637063, 7.150178], [-2.635244, 5.32478, 6.6091], [-0.884264, 1.448196, 6.220506], [-2.636555, 3.025582, 5.12102], [-0.884956, 4.826586, 5.118706]]}, "relaxed_by_dft_angstrom": {"symbols": ["Co", "Co", "Co", "Co", "Co", "Co", "Co", "Co", "Co", "Co", "Co", "Co", "Co", "Co", "Co", "Co", "Co", "Co", "Co", "Co", "Co", "Co", "Co", "Co", "Co", "Co", "Co", "Co", "Co", "Co", "Co", "Co", "Co", "As", "Co", "Co", "Co", "Co", "Co", "Co", "Co", "Co", "Co", "Co", "Co", "Co", "Co", "Co", "Co", "Co", "Co", "Co", "Co", "Co", "Co", "Co", "Co", "Co", "Co", "Co", "Co", "Co", "Co", "Co", "Co", "Co", "Co", "Co", "Co", "Co", "Co", "Co", "Co", "Co", "Co", "Co", "Co", "Co", "Co", "Co", "Co", "Co", "Co", "Co", "Co", "Co", "Co", "Co", "Co", "Co", "Co", "Co", "Co", "Co", "Co", "Co"], "cell": [[3.5138, 5.555806, 0.0], [-7.0276, 5.555806, 0.0], [0.0, 1.111161, 18.178242]], "positions": [[-2.66961, 10.785184, 14.195768], [-0.887508, 6.935577, 14.560247], [-2.61446, 8.631636, 15.142377], [-4.394623, 4.639296, 15.683146], [-6.197989, 6.383943, 16.341891], [-0.873587, 8.058853, 16.804997], [-2.638194, 9.714878, 17.380289], [-4.390117, 5.822276, 17.922241], [-2.629507, 6.401932, 0.324803], [-0.874479, 8.066342, 0.861421], [-2.637418, 9.733384, 1.430238], [-0.876482, 5.822552, 1.928516], [-2.636943, 7.550661, 2.542174], [-0.878212, 9.184694, 3.092243], [-6.148693, 5.308896, 3.627112], [-0.884374, 7.001567, 4.013654], [-2.709692, 7.444371, 13.099036], [-0.907084, 9.198824, 13.068498], [-2.605014, 10.852759, 11.970669], [-0.908529, 6.969963, 11.614787], [-2.633541, 8.649587, 11.061474], [-4.385652, 4.707367, 10.506041], [-2.623007, 6.44799, 9.874618], [-0.878935, 8.088177, 9.393228], [-2.633964, 9.75719, 8.804713], [-4.389587, 5.844547, 8.317217], [-2.631376, 7.57465, 7.680985], [-0.877619, 9.200064, 7.147023], [-6.148479, 5.326119, 6.608153], [-0.875706, 7.007273, 6.220617], [-2.634461, 8.585086, 5.120666], [-4.392037, 4.830696, 5.118605], [0.885004, 5.247741, 14.190253], [-4.395901, 6.910438, 14.670501], [0.843016, 3.07982, 15.148231], [-4.404977, 10.246474, 15.708098], [0.874641, 6.410723, 16.289069], [-4.394476, 8.064458, 16.850003], [0.87128, 4.163987, 17.386849], [2.627362, 5.824531, 17.918814], [-6.15696, 6.401894, 0.325082], [-4.394997, 8.062814, 0.862519], [0.875821, 4.175301, 1.439867], [-4.392704, 5.822896, 1.924624], [0.878213, 1.992478, 2.545947], [-4.394951, 9.185893, 3.095782], [0.875326, 5.312356, 3.633592], [-4.391253, 7.000143, 4.014342], [-6.071137, 7.475662, 13.099611], [-4.373641, 9.351905, 12.973106], [0.864772, 5.293713, 11.974168], [-4.3895, 6.983603, 11.491375], [0.878252, 3.097345, 11.056766], [-4.387977, 10.295753, 10.505273], [-6.158858, 6.454389, 9.864872], [-4.389549, 8.108902, 9.371469], [0.875617, 4.202135, 8.810768], [2.62752, 5.843118, 8.310447], [0.874284, 2.021893, 7.677125], [-4.393084, 9.202501, 7.138214], [0.875751, 5.319694, 6.605178], [-4.392096, 7.010597, 6.22271], [0.875543, 3.028554, 5.111347], [2.63597, 4.829081, 5.117994], [-2.60909, 5.212362, 14.208614], [2.649371, 6.930976, 14.556929], [-2.626006, 3.043844, 15.131919], [-0.862332, 4.675634, 15.68319], [-2.583099, 6.3892, 16.336445], [-0.884539, 2.493865, 16.807058], [-2.627632, 4.162983, 17.369828], [-0.876419, 5.827001, 17.91641], [0.877104, 6.396047, 0.318015], [-0.883063, 2.510309, 0.866323], [-2.634665, 4.179147, 1.431538], [2.629845, 5.821305, 1.929809], [0.875906, 7.547133, 2.54467], [-0.881124, 3.627752, 3.094895], [-2.636983, 5.309483, 3.62692], [-0.878544, 1.443909, 4.012333], [0.879402, 7.446363, 13.093591], [-0.866185, 3.685696, 13.076668], [-2.649598, 5.270195, 11.985292], [2.665372, 6.972296, 11.62211], [-2.636525, 3.079233, 11.065634], [-0.888371, 4.72077, 10.517591], [0.876717, 6.453432, 9.893242], [-0.880902, 2.536261, 9.398413], [-2.634518, 4.196272, 8.807222], [-0.874167, 5.839497, 8.315088], [0.876581, 7.57193, 7.689087], [-0.881427, 3.641094, 7.146799], [-2.636211, 5.323883, 6.610244], [-0.885148, 1.452608, 6.2187], [-2.639041, 3.026675, 5.119899], [-0.883175, 4.828525, 5.119597]]}}, {"cell": "clean Σ5(100) twist boundary", "dft_version": "0.2.0", "k_mesh": [4, 4, 2], "energy_eV": -513145.8008726877, "stress_GPa": [[2.1205, -0.0032, 0.052], [-0.0032, 2.1253, -0.1039], [0.052, -0.1039, 0.7762]], "total_site_moment_bohr_magnetons": 195.7, "start_made_by": "relaxation in the learned potential PET-OMat", "start_angstrom": {"symbols": ["Co", "Co", "Co", "Co", "Co", "Co", "Co", "Co", "Co", "Co", "Co", "Co", "Co", "Co", "Co", "Co", "Co", "Co", "Co", "Co", "Co", "Co", "Co", "Co", "Co", "Co", "Co", "Co", "Co", "Co", "Co", "Co", "Co", "Co", "Co", "Co", "Co", "Co", "Co", "Co", "Co", "Co", "Co", "Co", "Co", "Co", "Co", "Co", "Co", "Co", "Co", "Co", "Co", "Co", "Co", "Co", "Co", "Co", "Co", "Co", "Co", "Co", "Co", "Co", "Co", "Co", "Co", "Co", "Co", "Co", "Co", "Co", "Co", "Co", "Co", "Co", "Co", "Co", "Co", "Co", "Co", "Co", "Co", "Co", "Co", "Co", "Co", "Co", "Co", "Co", "Co", "Co", "Co", "Co", "Co", "Co", "Co", "Co", "Co", "Co"], "cell": [[7.453895, -2.484632, 0.0], [2.484632, 7.453895, 0.0], [0.041411, -0.082821, 18.012229]], "positions": [[7.555285, 2.411191, 14.566749], [2.457577, 2.412761, 14.564645], [2.53662, 4.83325, 14.547994], [4.999454, 2.428413, 14.39701], [7.508661, -0.006897, 14.579157], [8.761604, 3.664341, 16.238944], [3.777966, 3.635213, 16.248772], [6.243269, 1.19243, 16.242713], [1.264661, 1.160509, 16.253542], [1.291151, 3.660859, 16.351185], [2.486001, 7.464932, 0.010518], [7.440442, 0.000803, 0.009139], [7.444361, 2.511895, 0.010707], [2.500426, 2.479785, 0.010321], [2.503322, 4.995065, 0.011922], [1.223394, 1.243916, 1.786878], [1.245772, 3.738006, 1.681547], [8.720062, 3.747938, 1.788441], [3.739682, 3.717143, 1.787354], [6.204811, 1.275381, 1.787699], [2.422438, 2.496818, 3.469056], [2.486878, 4.914631, 3.468794], [2.488417, 7.46432, 3.637353], [7.458682, 0.075435, 3.467399], [7.521989, 2.493816, 3.467871], [2.769241, 5.7717, 12.472725], [7.165768, -0.792041, 12.474829], [6.664953, 2.788164, 12.49148], [8.703415, 1.23207, 12.642464], [3.291428, 2.215989, 12.460317], [6.980185, 1.015601, 10.80053], [1.482067, 2.015431, 10.790702], [8.460918, 2.968712, 10.796761], [2.963584, 3.974241, 10.785932], [7.464391, -2.47404, 10.688289], [8.698516, 1.25148, 9.016727], [3.215246, 2.239615, 9.018106], [2.741839, 5.705359, 9.016538], [7.203685, -0.715155, 9.016925], [6.733015, 2.747258, 9.015323], [2.964139, 3.974005, 7.240367], [4.972838, 2.495453, 7.345698], [6.980726, 1.01503, 7.238804], [1.48323, 2.018467, 7.239891], [8.462793, 2.970995, 7.239546], [7.170519, -0.787765, 5.558189], [6.658802, 2.782363, 5.558451], [8.699477, 1.253781, 5.389892], [3.285895, 2.209428, 5.559846], [2.773953, 5.778308, 5.559375], [2.586021, -0.073441, 14.566749], [7.426841, 4.897393, 14.564645], [5.021252, -0.136013, 14.547994], [2.514822, 7.397676, 14.39701], [5.024029, 4.962367, 14.579157], [3.792341, 1.17971, 16.238944], [6.262598, -1.33405, 16.248772], [3.758637, 6.161694, 16.242713], [6.233924, 3.645141, 16.253542], [6.260415, 6.145491, 16.351185], [4.970633, 2.495669, 0.010518], [4.95581, 4.970066, 0.009139], [2.475097, 0.027263, 0.010707], [7.469689, 4.964416, 0.010321], [4.987954, 0.025801, 0.011922], [6.192657, 3.728548, 1.786878], [6.215035, 6.222638, 1.681547], [3.750799, 1.263307, 1.788441], [6.224313, -1.25212, 1.787354], [3.720179, 6.244645, 1.787699], [7.391701, 4.98145, 3.469056], [4.97151, -0.054632, 3.468794], [4.973049, 2.495057, 3.637353], [4.97405, 5.044698, 3.467399], [2.552725, 0.009185, 3.467871], [5.253872, 0.802436, 12.472725], [4.681136, 4.177223, 12.474829], [1.69569, 0.303532, 12.49148], [3.734152, -1.252562, 12.642464], [8.260691, 4.700621, 12.460317], [4.495553, 5.984865, 10.80053], [6.451331, 4.500063, 10.790702], [3.491655, 0.48408, 10.796761], [5.448216, -0.995022, 10.785932], [4.979759, 2.495223, 10.688289], [3.729253, -1.233151, 9.016727], [8.184509, 4.724247, 9.018106], [5.226471, 0.736095, 9.016538], [4.719053, 4.254109, 9.016925], [1.763752, 0.262626, 9.015323], [5.448771, -0.995259, 7.240367], [7.45747, -2.473811, 7.345698], [4.496095, 5.984294, 7.238804], [6.452494, 4.503098, 7.239891], [3.49353, 0.486364, 7.239546], [4.685887, 4.181498, 5.558189], [1.689539, 0.297731, 5.558451], [3.730213, -1.230851, 5.389892], [8.255159, 4.69406, 5.559846], [5.258585, 0.809045, 5.559375]]}, "relaxed_by_dft_angstrom": {"symbols": ["Co", "Co", "Co", "Co", "Co", "Co", "Co", "Co", "Co", "Co", "Co", "Co", "Co", "Co", "Co", "Co", "Co", "Co", "Co", "Co", "Co", "Co", "Co", "Co", "Co", "Co", "Co", "Co", "Co", "Co", "Co", "Co", "Co", "Co", "Co", "Co", "Co", "Co", "Co", "Co", "Co", "Co", "Co", "Co", "Co", "Co", "Co", "Co", "Co", "Co", "Co", "Co", "Co", "Co", "Co", "Co", "Co", "Co", "Co", "Co", "Co", "Co", "Co", "Co", "Co", "Co", "Co", "Co", "Co", "Co", "Co", "Co", "Co", "Co", "Co", "Co", "Co", "Co", "Co", "Co", "Co", "Co", "Co", "Co", "Co", "Co", "Co", "Co", "Co", "Co", "Co", "Co", "Co", "Co", "Co", "Co", "Co", "Co", "Co", "Co"], "cell": [[7.453895, -2.484632, 0.0], [2.484632, 7.453895, 0.0], [0.041411, -0.082821, 18.012229]], "positions": [[7.574829, 2.418711, 14.557733], [2.432145, 2.408647, 14.555177], [2.541164, 4.8124, 14.54188], [4.997622, 2.438359, 14.390403], [7.501468, 0.018266, 14.568661], [8.760157, 3.667073, 16.238679], [3.775393, 3.638, 16.252567], [6.242209, 1.196888, 16.241998], [1.262055, 1.164891, 16.256473], [1.288668, 3.663792, 16.35432], [2.48478, 7.466717, 0.010639], [7.432556, 0.006865, 0.010212], [7.447611, 2.520779, 0.010316], [2.496038, 2.474037, 0.010935], [2.510206, 4.99364, 0.011153], [1.222444, 1.245851, 1.785334], [1.245297, 3.739597, 1.678866], [8.720533, 3.748169, 1.787261], [3.738557, 3.717602, 1.785328], [6.205424, 1.27712, 1.787202], [2.399749, 2.491655, 3.476951], [2.492056, 4.89271, 3.477289], [2.486952, 7.46588, 3.64385], [7.45224, 0.099365, 3.477366], [7.544876, 2.500732, 3.477572], [2.786984, 5.782823, 12.481741], [7.147217, -0.809918, 12.484297], [6.650999, 2.804309, 12.497594], [8.710272, 1.224636, 12.649071], [3.307243, 2.195138, 12.470813], [6.981502, 1.012804, 10.800795], [1.482753, 2.0117, 10.786907], [8.463848, 2.965188, 10.797476], [2.965526, 3.969527, 10.783001], [7.465246, -2.477787, 10.685154], [8.699212, 1.249433, 9.016606], [3.215365, 2.22967, 9.017033], [2.750897, 5.702629, 9.016929], [7.196454, -0.715217, 9.016311], [6.736006, 2.75362, 9.016092], [2.965117, 3.972084, 7.241911], [4.973826, 2.494118, 7.348379], [6.981194, 1.015268, 7.239984], [1.482923, 2.017292, 7.241917], [8.464552, 2.970443, 7.240043], [7.152775, -0.802818, 5.550295], [6.644372, 2.799658, 5.549956], [8.699845, 1.251672, 5.383395], [3.301175, 2.189917, 5.549879], [2.793218, 5.792469, 5.549673], [2.605566, -0.06592, 14.557733], [7.401409, 4.893279, 14.555177], [5.025795, -0.156864, 14.54188], [2.51299, 7.407622, 14.390403], [5.016837, 4.987529, 14.568661], [3.790894, 1.182442, 16.238679], [6.260024, -1.331263, 16.252567], [3.757577, 6.166151, 16.241998], [6.231318, 3.649522, 16.256473], [6.257931, 6.148423, 16.35432], [4.969412, 2.497453, 0.010639], [4.947925, 4.976129, 0.010212], [2.478348, 0.036147, 0.010316], [7.465301, 4.958669, 0.010935], [4.994838, 0.024376, 0.011153], [6.191707, 3.730483, 1.785334], [6.21456, 6.224229, 1.678866], [3.751269, 1.263538, 1.787261], [6.223189, -1.251661, 1.785328], [3.720792, 6.246383, 1.787202], [7.369012, 4.976286, 3.476951], [4.976688, -0.076554, 3.477289], [4.971583, 2.496616, 3.64385], [4.967609, 5.068629, 3.477366], [2.575613, 0.016101, 3.477572], [5.271616, 0.813559, 12.481741], [4.662586, 4.159346, 12.484297], [1.681735, 0.319677, 12.497594], [3.741009, -1.259995, 12.649071], [8.276506, 4.679769, 12.470813], [4.49687, 5.982068, 10.800795], [6.452016, 4.496331, 10.786907], [3.494584, 0.480557, 10.797476], [5.450158, -0.999736, 10.783001], [4.980614, 2.491477, 10.685154], [3.729948, -1.235199, 9.016606], [8.184628, 4.714302, 9.017033], [5.235528, 0.733366, 9.016929], [4.711823, 4.254047, 9.016311], [1.766742, 0.268989, 9.016092], [5.449749, -0.99718, 7.241911], [7.458458, -2.475146, 7.348379], [4.496562, 5.984532, 7.239984], [6.452186, 4.501924, 7.241917], [3.495288, 0.485811, 7.240043], [4.668143, 4.166445, 5.550295], [1.675108, 0.315026, 5.549956], [3.730581, -1.232959, 5.383395], [8.270438, 4.674549, 5.549879], [5.27785, 0.823206, 5.549673]]}}, {"cell": "Σ5(100) twist boundary with one As", "site": "in place of one Co, 0.1 Å from site 3, 10 neighbours at 2.36–2.65 Å and the next at 3.36", "energy_from_the_grain_eV": -0.652, "dft_version": "0.2.0", "k_mesh": [4, 4, 2], "energy_eV": -512878.90114094643, "stress_GPa": [[1.5295, -0.076, -0.0311], [-0.076, 1.6677, 0.1084], [-0.0311, 0.1084, 0.2152]], "total_site_moment_bohr_magnetons": 193.18, "start_made_by": "relaxation in the learned potential PET-OMat", "start_angstrom": {"symbols": ["Co", "Co", "Co", "Co", "Co", "Co", "Co", "Co", "Co", "Co", "Co", "Co", "Co", "Co", "Co", "Co", "Co", "Co", "Co", "Co", "Co", "Co", "Co", "Co", "Co", "Co", "Co", "Co", "Co", "Co", "Co", "Co", "Co", "Co", "Co", "Co", "Co", "Co", "Co", "Co", "Co", "Co", "Co", "Co", "Co", "Co", "Co", "Co", "Co", "Co", "As", "Co", "Co", "Co", "Co", "Co", "Co", "Co", "Co", "Co", "Co", "Co", "Co", "Co", "Co", "Co", "Co", "Co", "Co", "Co", "Co", "Co", "Co", "Co", "Co", "Co", "Co", "Co", "Co", "Co", "Co", "Co", "Co", "Co", "Co", "Co", "Co", "Co", "Co", "Co", "Co", "Co", "Co", "Co", "Co", "Co", "Co", "Co", "Co", "Co"], "cell": [[7.453895, -2.484632, 0.0], [2.484632, 7.453895, 0.0], [0.041411, -0.082821, 18.012229]], "positions": [[7.607361, 2.289728, 14.570162], [2.507254, 2.306878, 14.559375], [2.625838, 4.683111, 14.484689], [5.045507, 2.354031, 14.41291], [7.608174, -0.11733, 14.595012], [8.81852, 3.534771, 16.237796], [3.832917, 3.515184, 16.274194], [6.30898, 1.054395, 16.240479], [1.308468, 1.056217, 16.318549], [1.368421, 3.554202, 16.349787], [2.540385, 7.331376, 0.024038], [7.508266, -0.111444, 0.019051], [7.519114, 2.384723, 0.026062], [2.563271, 2.347504, 0.01769], [2.580152, 4.878198, 0.013442], [1.287901, 1.112448, 1.760158], [1.325856, 3.624143, 1.701508], [8.785084, 3.61252, 1.817252], [3.796441, 3.5968, 1.778957], [6.259661, 1.148694, 1.810999], [2.45484, 2.350875, 3.47793], [2.586688, 4.766378, 3.54053], [2.508932, 7.383912, 3.638623], [7.547547, -0.03985, 3.448161], [7.578097, 2.370297, 3.478879], [2.681264, 5.872271, 12.472374], [7.05691, -0.655519, 12.470257], [6.616526, 2.982101, 12.56709], [8.648598, 1.293637, 12.634904], [3.251643, 2.379756, 12.431608], [6.916401, 1.15605, 10.811179], [1.421697, 2.12926, 10.777976], [8.387189, 3.102088, 10.806321], [2.891092, 4.106989, 10.741833], [7.422998, -2.336012, 10.714952], [8.625917, 1.384028, 9.015063], [3.162145, 2.357392, 9.019284], [2.685029, 5.850447, 9.020568], [7.135099, -0.581008, 9.018731], [6.677314, 2.887363, 9.013811], [2.898767, 4.109152, 7.279005], [4.930607, 2.633827, 7.342162], [6.913412, 1.152073, 7.224415], [1.421679, 2.141339, 7.25905], [8.395727, 3.102092, 7.229403], [7.073426, -0.669195, 5.560193], [6.59995, 2.960759, 5.496143], [8.648329, 1.324708, 5.399609], [3.249079, 2.354957, 5.588082], [2.713118, 5.90428, 5.558571], [2.644401, -0.19906, 14.56595], [7.460643, 4.731002, 14.571523], [5.221634, -0.308625, 14.448614], [2.447342, 7.337504, 14.386665], [5.110363, 4.787444, 14.597316], [3.881964, 1.057496, 16.234504], [6.321465, -1.451093, 16.295536], [3.796325, 6.013119, 16.247386], [6.29602, 3.505646, 16.309937], [6.358976, 6.003742, 16.35962], [5.020415, 2.351626, 0.012357], [5.013079, 4.857853, 0.019734], [2.550737, -0.099661, 0.02416], [7.522894, 4.833922, 0.02004], [5.062196, -0.099801, 0.024221], [6.255022, 3.598517, 1.763487], [6.292858, 6.110316, 1.699093], [3.81315, 1.130631, 1.814636], [6.281026, -1.372141, 1.781392], [3.778021, 6.115015, 1.807441], [7.422426, 4.835108, 3.476388], [5.071705, -0.203537, 3.542127], [4.993464, 2.414364, 3.638479], [5.06093, 4.92959, 3.449747], [2.60913, -0.114099, 3.478207], [5.201714, 0.942808, 12.467863], [4.582815, 4.299798, 12.466157], [1.612706, 0.49517, 12.557149], [3.707101, -1.186792, 12.621724], [8.22015, 4.853578, 12.445303], [4.423403, 6.125233, 10.829909], [6.391217, 4.629101, 10.775957], [3.422329, 0.61581, 10.819275], [5.379003, -0.859574, 10.751598], [4.941301, 2.635967, 10.696832], [3.654685, -1.098152, 9.021137], [8.131727, 4.846278, 9.017437], [5.170656, 0.877294, 9.019758], [4.649572, 4.393185, 9.020776], [1.706815, 0.399427, 9.020589], [5.382815, -0.859852, 7.277697], [7.416092, -2.335854, 7.339979], [4.428678, 6.12179, 7.224786], [6.391156, 4.628333, 7.258964], [3.424938, 0.616223, 7.230372], [4.588345, 4.299189, 5.561323], [1.631095, 0.476577, 5.494784], [3.677357, -1.16064, 5.398715], [8.218121, 4.840505, 5.586201], [5.196573, 0.93491, 5.559408]]}, "relaxed_by_dft_angstrom": {"symbols": ["Co", "Co", "Co", "Co", "Co", "Co", "Co", "Co", "Co", "Co", "Co", "Co", "Co", "Co", "Co", "Co", "Co", "Co", "Co", "Co", "Co", "Co", "Co", "Co", "Co", "Co", "Co", "Co", "Co", "Co", "Co", "Co", "Co", "Co", "Co", "Co", "Co", "Co", "Co", "Co", "Co", "Co", "Co", "Co", "Co", "Co", "Co", "Co", "Co", "Co", "As", "Co", "Co", "Co", "Co", "Co", "Co", "Co", "Co", "Co", "Co", "Co", "Co", "Co", "Co", "Co", "Co", "Co", "Co", "Co", "Co", "Co", "Co", "Co", "Co", "Co", "Co", "Co", "Co", "Co", "Co", "Co", "Co", "Co", "Co", "Co", "Co", "Co", "Co", "Co", "Co", "Co", "Co", "Co", "Co", "Co", "Co", "Co", "Co", "Co"], "cell": [[7.453895, -2.484632, 0.0], [2.484632, 7.453895, 0.0], [0.041411, -0.082821, 18.012229]], "positions": [[7.589961, 2.33207, 14.578668], [2.472018, 2.323105, 14.557167], [2.605667, 4.714773, 14.499153], [5.026548, 2.396083, 14.403166], [7.567719, -0.06214, 14.600616], [8.799851, 3.581977, 16.234667], [3.811007, 3.551153, 16.271646], [6.281568, 1.104591, 16.245754], [1.281105, 1.106322, 16.321182], [1.341983, 3.594136, 16.36025], [2.516469, 7.37794, 0.028328], [7.484547, -0.069189, 0.022917], [7.495069, 2.429037, 0.0256], [2.544423, 2.390044, 0.02235], [2.555574, 4.919371, 0.018349], [1.262231, 1.160509, 1.771816], [1.298493, 3.665488, 1.695396], [8.761367, 3.660454, 1.818044], [3.774287, 3.637861, 1.784356], [6.239553, 1.19725, 1.809515], [2.430717, 2.394422, 3.488177], [2.557036, 4.810697, 3.520974], [2.498462, 7.422405, 3.648193], [7.514951, 0.010752, 3.454168], [7.562527, 2.411055, 3.474021], [2.708417, 5.839213, 12.461417], [7.075396, -0.705568, 12.489585], [6.6296, 2.921877, 12.543817], [8.665373, 1.267026, 12.644073], [3.272383, 2.346848, 12.428308], [6.933813, 1.109682, 10.810923], [1.435778, 2.095118, 10.780033], [8.414691, 3.051654, 10.801861], [2.920361, 4.063451, 10.74898], [7.440078, -2.379455, 10.699359], [8.653915, 1.336229, 9.012372], [3.18434, 2.319484, 9.016109], [2.705174, 5.804192, 9.016214], [7.156893, -0.620494, 9.015717], [6.700894, 2.842486, 9.011089], [2.923114, 4.062344, 7.267665], [4.948603, 2.587971, 7.345043], [6.939239, 1.10486, 7.222146], [1.443484, 2.10083, 7.254313], [8.421622, 3.056238, 7.22945], [7.099617, -0.713739, 5.55321], [6.618967, 2.909534, 5.515511], [8.671211, 1.293624, 5.390858], [3.269444, 2.303567, 5.5845], [2.734698, 5.868056, 5.563183], [2.626862, -0.165531, 14.571035], [7.448977, 4.78451, 14.559451], [5.158484, -0.254751, 14.488394], [2.465798, 7.36728, 14.387226], [5.098127, 4.841909, 14.613662], [3.851248, 1.100497, 16.241759], [6.29977, -1.413272, 16.294023], [3.77766, 6.055308, 16.257921], [6.276519, 3.552053, 16.300386], [6.333944, 6.043511, 16.379306], [4.999894, 2.403758, 0.017207], [4.992513, 4.894373, 0.022979], [2.524765, -0.057646, 0.033873], [7.505198, 4.875178, 0.023745], [5.039351, -0.052462, 0.027826], [6.23225, 3.646989, 1.773756], [6.267079, 6.150437, 1.693258], [3.789751, 1.178052, 1.815295], [6.258832, -1.331043, 1.784837], [3.757298, 6.162279, 1.805884], [7.401939, 4.880166, 3.488092], [5.04031, -0.158074, 3.521693], [4.982131, 2.452821, 3.647253], [5.033143, 4.978335, 3.455005], [2.592105, -0.075172, 3.473691], [5.210093, 0.900989, 12.459146], [4.620095, 4.269969, 12.477468], [1.647416, 0.439541, 12.516519], [3.732262, -1.215163, 12.617047], [8.235774, 4.794188, 12.436559], [4.450871, 6.07816, 10.813562], [6.413263, 4.586182, 10.772575], [3.452743, 0.57935, 10.804398], [5.404807, -0.907255, 10.752227], [4.959083, 2.595147, 10.682592], [3.683558, -1.146081, 9.016063], [8.154947, 4.80315, 9.015631], [5.193976, 0.832873, 9.013894], [4.671543, 4.351622, 9.01405], [1.731855, 0.35849, 9.016348], [5.40879, -0.90737, 7.26716], [7.433337, -2.381497, 7.346188], [4.452934, 6.075616, 7.224232], [6.41176, 4.586014, 7.254391], [3.451769, 0.571891, 7.232179], [4.611728, 4.256756, 5.552728], [1.651221, 0.423992, 5.516687], [3.700273, -1.191772, 5.392892], [8.237853, 4.789467, 5.585358], [5.218005, 0.896823, 5.56341]]}}, {"cell": "Σ5(100) twist boundary with one As", "site": "in place of one Co, 0.0 Å from site 5, 12 neighbours at 2.57–2.60 Å and the next at 3.48", "energy_from_the_grain_eV": -0.37, "dft_version": "0.2.0", "k_mesh": [4, 4, 2], "energy_eV": -512878.61985780904, "stress_GPa": [[1.5118, -0.0032, 0.0495], [-0.0032, 1.5166, -0.0929], [0.0495, -0.0929, 0.2795]], "total_site_moment_bohr_magnetons": 193.32, "start_made_by": "relaxation in the learned potential PET-OMat", "start_angstrom": {"symbols": ["Co", "Co", "Co", "Co", "Co", "Co", "Co", "Co", "Co", "Co", "Co", "Co", "Co", "Co", "Co", "Co", "Co", "Co", "Co", "Co", "Co", "Co", "As", "Co", "Co", "Co", "Co", "Co", "Co", "Co", "Co", "Co", "Co", "Co", "Co", "Co", "Co", "Co", "Co", "Co", "Co", "Co", "Co", "Co", "Co", "Co", "Co", "Co", "Co", "Co", "Co", "Co", "Co", "Co", "Co", "Co", "Co", "Co", "Co", "Co", "Co", "Co", "Co", "Co", "Co", "Co", "Co", "Co", "Co", "Co", "Co", "Co", "Co", "Co", "Co", "Co", "Co", "Co", "Co", "Co", "Co", "Co", "Co", "Co", "Co", "Co", "Co", "Co", "Co", "Co", "Co", "Co", "Co", "Co", "Co", "Co", "Co", "Co", "Co", "Co"], "cell": [[7.453895, -2.484632, 0.0], [2.484632, 7.453895, 0.0], [0.041411, -0.082821, 18.012229]], "positions": [[7.577952, 2.422471, 14.561291], [2.434159, 2.409556, 14.559174], [2.545328, 4.812468, 14.541917], [4.999251, 2.440938, 14.393988], [7.504399, 0.021889, 14.570659], [8.76416, 3.670741, 16.23889], [3.780444, 3.642438, 16.252485], [6.24249, 1.197981, 16.240952], [1.262804, 1.16588, 16.25782], [1.291545, 3.667119, 16.353696], [2.486801, 7.469179, 0.008333], [7.436322, 0.013833, 0.006686], [7.45707, 2.531563, 0.014854], [2.491003, 2.469556, 0.015079], [2.510827, 4.993631, 0.008815], [1.248184, 1.270453, 1.767509], [1.247295, 3.742649, 1.676139], [8.698866, 3.729413, 1.772129], [3.739664, 3.717592, 1.776283], [6.208757, 1.282654, 1.779542], [2.41793, 2.505992, 3.467679], [2.494988, 4.845751, 3.500734], [2.487179, 7.465018, 3.681272], [7.455302, 0.148437, 3.500516], [7.530957, 2.490422, 3.469939], [2.784501, 5.787315, 12.484326], [7.146879, -0.806307, 12.488044], [6.650422, 2.808186, 12.503743], [8.708826, 1.228093, 12.652907], [3.305515, 2.199989, 12.475422], [6.980117, 1.016734, 10.806499], [1.481869, 2.015889, 10.792692], [8.461839, 2.968671, 10.803335], [2.964721, 3.97394, 10.788381], [7.46415, -2.473202, 10.689683], [8.697787, 1.254381, 9.025251], [3.217509, 2.233774, 9.027972], [2.749762, 5.705906, 9.02594], [7.195032, -0.709309, 9.025324], [6.731726, 2.759214, 9.026953], [2.968264, 3.984674, 7.243477], [4.973443, 2.498578, 7.352094], [6.976924, 1.012308, 7.241089], [1.488648, 2.02774, 7.255919], [8.457268, 2.969173, 7.252904], [7.158882, -0.771597, 5.585595], [6.644293, 2.793093, 5.549415], [8.70032, 1.25538, 5.396874], [3.300747, 2.206228, 5.54984], [2.787258, 5.770338, 5.584575], [2.607877, -0.065015, 14.560059], [7.404352, 4.89712, 14.557686], [5.027856, -0.153908, 14.54554], [2.515231, 7.410382, 14.392364], [5.021825, 4.9883, 14.5731], [3.790654, 1.186788, 16.238247], [6.263856, -1.329323, 16.253554], [3.759249, 6.169016, 16.241905], [6.236154, 3.649978, 16.256887], [6.260699, 6.151486, 16.354752], [4.971377, 2.499976, 0.006428], [4.942539, 4.986425, 0.014713], [2.484376, 0.037375, 0.007056], [7.464163, 4.963323, 0.008307], [5.005191, 0.019963, 0.016035], [6.189954, 3.73383, 1.776655], [6.21656, 6.227338, 1.677305], [3.756754, 1.265018, 1.778951], [6.204116, -1.226496, 1.768822], [3.744685, 6.227311, 1.77192], [7.319653, 4.976413, 3.502043], [4.967808, -0.059248, 3.469663], [4.972195, 2.500022, 3.640278], [4.979775, 5.056401, 3.469032], [2.627234, 0.020866, 3.502848], [5.270043, 0.816261, 12.486514], [4.660633, 4.165034, 12.489631], [1.681926, 0.322922, 12.501835], [3.740489, -1.256171, 12.65337], [8.274868, 4.683903, 12.473652], [4.496547, 5.98605, 10.806552], [6.450859, 4.499559, 10.792717], [3.493598, 0.485409, 10.802802], [5.448738, -0.995195, 10.788798], [4.979595, 2.496236, 10.695003], [3.728905, -1.23024, 9.02561], [8.182289, 4.718743, 9.025919], [5.235202, 0.741529, 9.027944], [4.709975, 4.255621, 9.027608], [1.767031, 0.273959, 9.025005], [5.443471, -0.985549, 7.25561], [7.458197, -2.471027, 7.363303], [4.501319, 5.982408, 7.253956], [6.459331, 4.502762, 7.244287], [3.486334, 0.493756, 7.241821], [4.680142, 4.17047, 5.550422], [1.701256, 0.313118, 5.585663], [3.730086, -1.228471, 5.397885], [8.244016, 4.686181, 5.586522], [5.264814, 0.82837, 5.549821]]}, "relaxed_by_dft_angstrom": {"symbols": ["Co", "Co", "Co", "Co", "Co", "Co", "Co", "Co", "Co", "Co", "Co", "Co", "Co", "Co", "Co", "Co", "Co", "Co", "Co", "Co", "Co", "Co", "As", "Co", "Co", "Co", "Co", "Co", "Co", "Co", "Co", "Co", "Co", "Co", "Co", "Co", "Co", "Co", "Co", "Co", "Co", "Co", "Co", "Co", "Co", "Co", "Co", "Co", "Co", "Co", "Co", "Co", "Co", "Co", "Co", "Co", "Co", "Co", "Co", "Co", "Co", "Co", "Co", "Co", "Co", "Co", "Co", "Co", "Co", "Co", "Co", "Co", "Co", "Co", "Co", "Co", "Co", "Co", "Co", "Co", "Co", "Co", "Co", "Co", "Co", "Co", "Co", "Co", "Co", "Co", "Co", "Co", "Co", "Co", "Co", "Co", "Co", "Co", "Co", "Co"], "cell": [[7.453895, -2.484632, 0.0], [2.484632, 7.453895, 0.0], [0.041411, -0.082821, 18.012229]], "positions": [[7.571266, 2.42244, 14.564229], [2.437747, 2.416367, 14.560638], [2.542353, 4.8232, 14.544118], [4.998058, 2.441079, 14.391497], [7.50033, 0.020041, 14.571365], [8.763456, 3.672241, 16.239669], [3.777658, 3.646423, 16.252538], [6.241476, 1.199444, 16.243919], [1.260263, 1.171061, 16.255626], [1.289423, 3.669092, 16.352951], [2.485386, 7.473214, -0.003751], [7.434805, 0.016758, 0.006481], [7.454289, 2.529283, 0.010191], [2.490243, 2.478112, 0.010519], [2.508812, 4.996089, 0.008299], [1.241534, 1.275326, 1.768688], [1.245327, 3.745646, 1.67661], [8.702116, 3.731838, 1.769778], [3.741179, 3.726086, 1.781741], [6.203803, 1.281355, 1.782897], [2.414476, 2.524303, 3.465301], [2.507659, 4.881019, 3.494365], [2.489009, 7.470589, 3.681645], [7.435968, 0.123859, 3.495238], [7.531732, 2.481839, 3.466411], [2.783739, 5.782338, 12.481456], [7.152429, -0.805544, 12.486258], [6.655666, 2.805119, 12.502867], [8.709454, 1.227858, 12.655602], [3.304673, 2.195182, 12.476279], [6.982648, 1.016583, 10.806552], [1.485272, 2.012821, 10.79501], [8.462815, 2.966893, 10.803222], [2.966138, 3.968454, 10.790427], [7.465542, -2.475925, 10.689767], [8.700606, 1.250178, 9.025211], [3.222002, 2.231293, 9.027185], [2.750339, 5.700861, 9.027946], [7.198981, -0.711744, 9.027353], [6.730557, 2.753612, 9.025737], [2.966587, 3.971985, 7.245687], [4.974239, 2.494959, 7.344831], [6.98198, 1.016302, 7.244204], [1.491591, 2.016599, 7.254422], [8.457914, 2.972348, 7.254193], [7.186236, -0.777562, 5.597248], [6.651739, 2.804304, 5.545638], [8.70105, 1.253972, 5.392457], [3.295138, 2.18486, 5.54362], [2.763125, 5.76826, 5.597914], [2.60256, -0.059073, 14.560641], [7.407267, 4.897919, 14.557488], [5.02392, -0.145799, 14.547668], [2.513842, 7.410614, 14.389808], [5.019042, 4.988881, 14.574482], [3.788632, 1.189543, 16.240519], [6.260121, -1.328175, 16.251975], [3.758782, 6.174213, 16.242672], [6.234921, 3.653636, 16.25651], [6.258316, 6.153811, 16.352942], [4.969987, 2.503837, 0.009279], [4.945954, 4.988298, 0.009669], [2.482247, 0.04061, 0.007106], [7.461776, 4.96671, 0.007478], [4.997221, 0.024064, 0.011247], [6.194167, 3.73469, 1.781937], [6.214342, 6.230177, 1.676627], [3.749429, 1.272019, 1.782638], [6.200677, -1.226262, 1.767929], [3.74404, 6.234338, 1.770485], [7.351848, 4.967261, 3.49388], [4.951136, -0.056363, 3.465001], [4.97245, 2.501096, 3.64437], [4.993483, 5.060941, 3.466844], [2.594809, 0.039009, 3.495796], [5.272949, 0.81204, 12.485851], [4.662953, 4.16484, 12.49064], [1.685361, 0.315434, 12.49823], [3.740223, -1.256589, 12.655515], [8.274782, 4.684252, 12.471926], [4.497538, 5.98167, 10.806844], [6.450331, 4.498064, 10.794761], [3.497752, 0.481783, 10.802749], [5.451399, -0.996611, 10.79079], [4.98097, 2.493194, 10.699101], [3.731505, -1.234418, 9.025179], [8.182712, 4.716665, 9.028344], [5.235826, 0.74011, 9.02678], [4.713697, 4.248797, 9.02634], [1.770024, 0.268236, 9.026752], [5.452516, -0.989108, 7.254586], [7.458854, -2.474507, 7.378807], [4.496668, 5.977201, 7.253984], [6.452886, 4.50233, 7.245177], [3.497163, 0.486856, 7.244711], [4.664554, 4.173835, 5.544666], [1.700946, 0.282579, 5.598866], [3.731974, -1.230591, 5.392452], [8.246824, 4.705618, 5.59631], [5.283976, 0.817402, 5.544638]]}}, {"cell": "Σ5(100) twist boundary with one As", "site": "interstitial, 9 neighbours at 2.26–2.53 Å and the next at 3.10", "energy_from_the_grain_eV": 0.185, "dft_version": "0.2.0", "k_mesh": [4, 4, 2], "energy_eV": -518009.53899860196, "stress_GPa": [[-0.5601, 0.0669, -0.2163], [0.0669, -0.7751, -0.0508], [-0.2163, -0.0508, -1.7144]], "total_site_moment_bohr_magnetons": 194.32, "start_made_by": "relaxation in the learned potential PET-OMat", "start_angstrom": {"symbols": ["Co", "Co", "Co", "Co", "Co", "Co", "Co", "Co", "Co", "Co", "Co", "Co", "Co", "Co", "Co", "Co", "Co", "Co", "Co", "Co", "Co", "Co", "Co", "Co", "Co", "Co", "Co", "Co", "Co", "Co", "Co", "Co", "Co", "Co", "Co", "Co", "Co", "Co", "Co", "Co", "Co", "Co", "Co", "Co", "Co", "Co", "Co", "Co", "Co", "Co", "Co", "Co", "Co", "Co", "Co", "Co", "Co", "Co", "Co", "Co", "Co", "Co", "Co", "Co", "Co", "Co", "Co", "Co", "Co", "Co", "Co", "Co", "Co", "Co", "Co", "Co", "Co", "Co", "Co", "Co", "Co", "Co", "Co", "Co", "Co", "Co", "Co", "Co", "Co", "Co", "Co", "Co", "Co", "Co", "Co", "Co", "Co", "Co", "Co", "Co", "As"], "cell": [[7.453895, -2.484632, 0.0], [2.484632, 7.453895, 0.0], [0.041411, -0.082821, 18.012229]], "positions": [[7.92155, 2.659121, 14.531561], [2.700668, 2.564117, 14.624533], [2.805954, 4.938599, 14.620461], [5.079505, 2.49489, 14.522806], [7.78907, -0.012669, 14.652126], [8.975195, 3.781325, 16.323706], [4.009089, 3.737845, 16.352578], [6.504428, 1.295741, 16.257498], [1.521973, 1.232622, 16.280463], [1.514805, 3.785983, 16.360572], [2.734363, 7.560726, 0.051247], [7.675934, 0.114315, 0.031936], [7.675016, 2.620112, 0.036316], [2.702538, 2.573703, 0.04545], [2.738301, 5.101322, 0.046483], [1.464862, 1.335359, 1.825441], [1.454633, 3.861901, 1.723118], [8.930236, 3.840312, 1.783566], [3.977601, 3.814056, 1.742994], [6.447966, 1.373898, 1.822275], [2.655099, 2.646196, 3.445836], [2.747208, 4.989305, 3.457942], [2.652026, 7.512936, 3.611061], [7.680487, 0.144869, 3.472532], [7.775095, 2.653049, 3.585433], [2.475262, 5.794092, 12.472442], [7.08653, -0.904497, 12.518761], [6.299651, 3.61813, 12.827597], [8.953873, 1.132327, 12.724977], [3.087253, 1.922244, 12.442921], [6.756135, 0.868486, 10.730247], [1.299648, 1.892255, 10.756085], [8.198108, 2.886479, 10.814658], [2.754597, 3.870911, 10.693404], [7.277898, -2.564014, 10.623553], [8.475725, 1.141014, 9.005819], [3.026283, 2.128745, 8.99985], [2.516453, 5.594306, 8.990971], [6.990699, -0.811306, 8.984226], [6.501, 2.631682, 8.998318], [2.762566, 3.865244, 7.236273], [4.754805, 2.40799, 7.291418], [6.766305, 0.889965, 7.197855], [1.264293, 1.903858, 7.204588], [8.23865, 2.84592, 7.272354], [6.896755, -0.883563, 5.439122], [6.473001, 2.654179, 5.54419], [8.568213, 1.153606, 5.409868], [3.07184, 2.050158, 5.559667], [2.514606, 5.689741, 5.567494], [2.842966, 0.094485, 14.435126], [7.614435, 5.035085, 14.604512], [5.277014, -0.063543, 14.654594], [2.659644, 7.443364, 14.427373], [5.220894, 5.032758, 14.598554], [3.995631, 1.254542, 16.317457], [6.500667, -1.240993, 16.338135], [4.000788, 6.276598, 16.261644], [6.463678, 3.739753, 16.276393], [6.458421, 6.261098, 16.336158], [5.212506, 2.581282, 0.035822], [5.18952, 5.085592, 0.041817], [2.708735, 0.124048, 0.049774], [7.667465, 5.064528, 0.042228], [5.224355, 0.118954, 0.032486], [6.432419, 3.818631, 1.821173], [6.426027, 6.345222, 1.731182], [3.964828, 1.351278, 1.782808], [6.46086, -1.152638, 1.745391], [3.963133, 6.344795, 1.833813], [7.623696, 5.12913, 3.449406], [5.235239, 0.020525, 3.459819], [5.134972, 2.539555, 3.606696], [5.197218, 5.11049, 3.475632], [2.806057, 0.169007, 3.591241], [4.751223, 0.413932, 12.463506], [4.043039, 4.057137, 12.715729], [1.535855, 0.134598, 12.444521], [3.436887, -1.50013, 12.54656], [8.181697, 4.773241, 12.417607], [4.236863, 5.824175, 10.760846], [6.22877, 4.399661, 10.64928], [3.238562, 0.333318, 10.623835], [5.258734, -1.101397, 10.678509], [4.789662, 2.411864, 10.810217], [3.506951, -1.364121, 8.953556], [7.978834, 4.58807, 8.980142], [5.030026, 0.66617, 8.995005], [4.493366, 4.117002, 8.987994], [1.527556, 0.148735, 8.95541], [5.254909, -1.097239, 7.248743], [7.234945, -2.560689, 7.286126], [4.2733, 5.845283, 7.197562], [6.228292, 4.372649, 7.197905], [3.277045, 0.371173, 7.269084], [4.405781, 4.080318, 5.434548], [1.503534, 0.169643, 5.556229], [3.596945, -1.331506, 5.418331], [8.038851, 4.539549, 5.564582], [5.005523, 0.719042, 5.569319], [6.672501, 1.368742, 13.056406]]}, "relaxed_by_dft_angstrom": {"symbols": ["Co", "Co", "Co", "Co", "Co", "Co", "Co", "Co", "Co", "Co", "Co", "Co", "Co", "Co", "Co", "Co", "Co", "Co", "Co", "Co", "Co", "Co", "Co", "Co", "Co", "Co", "Co", "Co", "Co", "Co", "Co", "Co", "Co", "Co", "Co", "Co", "Co", "Co", "Co", "Co", "Co", "Co", "Co", "Co", "Co", "Co", "Co", "Co", "Co", "Co", "Co", "Co", "Co", "Co", "Co", "Co", "Co", "Co", "Co", "Co", "Co", "Co", "Co", "Co", "Co", "Co", "Co", "Co", "Co", "Co", "Co", "Co", "Co", "Co", "Co", "Co", "Co", "Co", "Co", "Co", "Co", "Co", "Co", "Co", "Co", "Co", "Co", "Co", "Co", "Co", "Co", "Co", "Co", "Co", "Co", "Co", "Co", "Co", "Co", "Co", "As"], "cell": [[7.453895, -2.484632, 0.0], [2.484632, 7.453895, 0.0], [0.041411, -0.082821, 18.012229]], "positions": [[7.892044, 2.635824, 14.576537], [2.72678, 2.573393, 14.624783], [2.791748, 4.953202, 14.609141], [5.085936, 2.493736, 14.574123], [7.791388, -0.023087, 14.673353], [8.977497, 3.779936, 16.32402], [4.001141, 3.742051, 16.358238], [6.492364, 1.282162, 16.285068], [1.519902, 1.229755, 16.277888], [1.513862, 3.780817, 16.365354], [2.726851, 7.553733, 0.05256], [7.681128, 0.102407, 0.034277], [7.670269, 2.617564, 0.040038], [2.697494, 2.576166, 0.044874], [2.731651, 5.105989, 0.049814], [1.457675, 1.331312, 1.829458], [1.448889, 3.856542, 1.717176], [8.926495, 3.840557, 1.783353], [3.969208, 3.815814, 1.737258], [6.440431, 1.371022, 1.824876], [2.651644, 2.656083, 3.447957], [2.748012, 4.995835, 3.462114], [2.629093, 7.512754, 3.613391], [7.67976, 0.12728, 3.464255], [7.760299, 2.64626, 3.573057], [2.429746, 5.795103, 12.457104], [7.151423, -0.884839, 12.491699], [6.329445, 3.600897, 12.858351], [8.945483, 1.112376, 12.725359], [3.090987, 1.934715, 12.444308], [6.785924, 0.860365, 10.733961], [1.328252, 1.899673, 10.741091], [8.204148, 2.911174, 10.792253], [2.754748, 3.878716, 10.713411], [7.282287, -2.547798, 10.612101], [8.497999, 1.143539, 8.993933], [3.032405, 2.135031, 8.98788], [2.515593, 5.606129, 8.976659], [7.007845, -0.805395, 8.971869], [6.502787, 2.628775, 8.996688], [2.77039, 3.868785, 7.23828], [4.765514, 2.411256, 7.301641], [6.77568, 0.898214, 7.202905], [1.275092, 1.908984, 7.196999], [8.2419, 2.850545, 7.281315], [6.909889, -0.877323, 5.447486], [6.492347, 2.641199, 5.546484], [8.583026, 1.171081, 5.411682], [3.068529, 2.052804, 5.555912], [2.511924, 5.696785, 5.569581], [2.818857, 0.084225, 14.429955], [7.624305, 5.027634, 14.613216], [5.281927, -0.050663, 14.648894], [2.666576, 7.443912, 14.417331], [5.224829, 5.018435, 14.614619], [3.989275, 1.253133, 16.318853], [6.491919, -1.246379, 16.333307], [3.994063, 6.273277, 16.260944], [6.461893, 3.731701, 16.283271], [6.463403, 6.259329, 16.338445], [5.203059, 2.574512, 0.04045], [5.189038, 5.084434, 0.040708], [2.699329, 0.119971, 0.051374], [7.663301, 5.069593, 0.041016], [5.215961, 0.117074, 0.038396], [6.425098, 3.815677, 1.820944], [6.419163, 6.340115, 1.726824], [3.957235, 1.348821, 1.781856], [6.452865, -1.156014, 1.741087], [3.95484, 6.343481, 1.837084], [7.617393, 5.136988, 3.451787], [5.239255, 0.025861, 3.464971], [5.114174, 2.536185, 3.60426], [5.195576, 5.087766, 3.46639], [2.794269, 0.161653, 3.583663], [4.731585, 0.343363, 12.445731], [4.058377, 4.089011, 12.728546], [1.560783, 0.10811, 12.418982], [3.391018, -1.500338, 12.530097], [8.149218, 4.8478, 12.41593], [4.216466, 5.825043, 10.739129], [6.212114, 4.414612, 10.681936], [3.243479, 0.327541, 10.606036], [5.267361, -1.102006, 10.662098], [4.79084, 2.396145, 10.811694], [3.513806, -1.369534, 8.944586], [7.973057, 4.603072, 8.972981], [5.038429, 0.665383, 8.990229], [4.497702, 4.121819, 8.979473], [1.532107, 0.143259, 8.947193], [5.260102, -1.094563, 7.251862], [7.237021, -2.559033, 7.290788], [4.284094, 5.843423, 7.194492], [6.23609, 4.371575, 7.196599], [3.289625, 0.373472, 7.274712], [4.422197, 4.084763, 5.441324], [1.523496, 0.156074, 5.565663], [3.616282, -1.315233, 5.416995], [8.033982, 4.539462, 5.559935], [5.004049, 0.728875, 5.57044], [6.648762, 1.369638, 13.066367]]}}], "run_times": ["r²SCAN equation of state in the DFT code (1 atoms): 20 s on 16 vCPUs (Intel Xeon).", "vibrations with the learned potential PET-OMat (108 atoms): 93 s on 16 vCPUs (AMD EPYC).", "search for sites, and vibrations, with the learned potential PET-OMat, 4 runs (88 to 108 atoms): 117 to 255 s each on 16 vCPUs (AMD EPYC, Intel Xeon).", "r²SCAN relaxation, 2 runs (108 atoms): 507 to 1,359 s each on 16 vCPUs (AMD EPYC, Intel Xeon).", "search for the boundary's structure with the learned potential PET-OMat, 3 runs (88 to 100 atoms): 51 to 63 s each on 16 vCPUs (AMD EPYC).", "r²SCAN relaxation, 13 runs (88 to 101 atoms): 666 to 4,641 s each on 60 vCPUs (AMD EPYC, Intel Xeon)."]}